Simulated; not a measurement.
{"series": "Quadrupole couplings: added H atoms in amorphous In–Ga–Zn oxide (In:Ga:Zn = 5:1:6)", "what_changes": "the site", "about": "These values are gathered from the members' own records, and the series may have further members that aren't given here. A pair of members is compared in the methods that have both. The methods disagree on it if two put it in opposite orders, each by more than any stated margin, and it's otherwise too close to tell if one is within that margin. Signs are counted likewise. A percentage is null where the mean size is within the margin. Agreement between methods doesn't show that they're right.", "quantities": [{"quantity": "the size of ²H's C_Q at a hydroxyl's H at charge −1 (with two electrons trapped on metals), in MHz", "methods_and_checks": ["Plane-wave PAW DFT in VASP 6.6.1, with the potentials In_d, Ga_d_GW, Zn, O and H, at 450 eV, in a periodic amorphous cell of about 72 metal atoms, made self-consistent at the one k-point (¼, ¼, ¼). Each run begins with a rough one in PBEsol, which in a charged cell gives a BRMIX warning, as it starts from neutral atoms. Every run is a single point at a structure that r²SCAN relaxed in our DFT code, in a cell that a learned potential had quenched. A defect's structure is a minimum from a search about one site. It needn't be the lowest there, nor its charge the stable one. The cell has one defect for about 100 O, and a uniform background cancels any charge. Its O are matched to the perfect film's by the least movement, which also names any vacant site, and a distance from the defect is from the nearest of that site and its H. r²SCAN and LAK are meta-GGAs, and HSE06 is a screened hybrid. A quadrupole coupling, as NMR sees it, is C_Q = eQV_zz/h, where V_zz is the largest principal value in size of the electric field gradient at the nucleus, with the atoms at rest and no spin. η is that tensor's asymmetry, from 0 to 1, and near 1 the sign of C_Q means little. Q is 2.85783 for ²H, −25.58 for ¹⁷O, 772 for ¹¹⁵In, 107 for ⁷¹Ga and 122 for ⁶⁷Zn, in mb (Pyykkö, Mol. Phys. 116, 1328, 2018), the last good to 8%. The cores are frozen, so their polarisation is left out. The atoms described are any H, any hydroxyl's O, the nearest metal to any H on metal and, where electrons are trapped, the nearby metal or pair of metals whose spheres gain most s electrons in r²SCAN. Beside an H, those must also match the metals that hold the electrons in our DFT code. If that leaves no O or no metal, the most changed one is added, which is that within 4 Å whose 1s level the defect moves most, up or down. In, Ga and Zn count as bonded to O within 2.65, 2.35 and 2.5 Å, and to H within 2.45, 2.2 and 2.25, and H to O within 1.3. Against PySCF's r²SCAN with all electrons in 11 small molecules, the gradients at In, Ga and Zn were on average 10 to 12% too small with the usual potentials, and 2 to 4% with semicore ones, which free the next s and p shells. With either they were about 4% too small at O, and 3% too large at H. In four cells of amorphous InGaZnO₄, semicore potentials raised In's by 10%, Ga's by 9% and Zn's by 4%. No value here is corrected for that. In five defects' cells with the usual potentials, a cutoff of 600 eV or four k-points moved an element's in r²SCAN by under 1% on average. No larger cell was tried, and no second code has repeated a film. Against seven measured couplings of Zn, Ga and O in crystalline oxides and hydroxides, r²SCAN's median miss was 20%, which misses our bar of 15%, LAK's 20% and HSE06's 18%. r²SCAN's were 20 to 26% too small at three Ga, 43% at the one Zn, and up to 17% too large at three O. With semicore potentials, which we tried afterwards, its median miss was 18%. We found none at In or H, or in a film."], "members": [{"note": "Its form leaves a lasting rearrangement of the film. Its form is of a sort that in HSE06 is almost never as stable as charge +1, except in Ga-rich films with no In.", "r²SCAN": 0.274, "LAK": 0.274, "HSE06": 0.276}, {"note": "Its form leaves a lasting rearrangement of the film. Its form is of a sort that in HSE06 is almost never as stable as charge +1, except in Ga-rich films with no In.", "r²SCAN": 0.185, "LAK": 0.181, "HSE06": 0.186}, {"note": "Its form is shallow in r²SCAN, and may ionise in a larger cell. Its form is of a sort that in HSE06 is almost never as stable as charge +1, except in Ga-rich films with no In. Its form relaxes to another structure in HSE06.", "r²SCAN": 0.225, "LAK": 0.223, "HSE06": 0.226}, {"note": "Its form is shallow in r²SCAN, and may ionise in a larger cell. Its form leaves a lasting rearrangement of the film. Its form is of a sort that in HSE06 is almost never as stable as charge +1, except in Ga-rich films with no In.", "r²SCAN": 0.241, "LAK": 0.238, "HSE06": 0.242}, {"note": "Its form is shallow in r²SCAN, and may ionise in a larger cell. Its form leaves a lasting rearrangement of the film. Its form lies over another that a wider search found at its site. Its form is of a sort that in HSE06 is almost never as stable as charge +1, except in Ga-rich films with no In.", "r²SCAN": 0.191, "LAK": 0.188, "HSE06": 0.191}, {"note": "Its form is shallow in r²SCAN, and may ionise in a larger cell. Its form leaves a lasting rearrangement of the film. Its form is of a sort that in HSE06 is almost never as stable as charge +1, except in Ga-rich films with no In.", "r²SCAN": 0.264, "LAK": 0.263}, {"note": "Its form is shallow in r²SCAN, and may ionise in a larger cell. Its form leaves a lasting rearrangement of the film. Its form is of a sort that in HSE06 is almost never as stable as charge +1, except in Ga-rich films with no In.", "r²SCAN": 0.2, "LAK": 0.197, "HSE06": 0.2}, {"note": "Its form is shallow in r²SCAN, and may ionise in a larger cell. Its form lies over another that a wider search found at its site. Its form is of a sort that in HSE06 is almost never as stable as charge +1, except in Ga-rich films with no In."}, {"note": "Its form leaves a lasting rearrangement of the film. Its form is of a sort that in HSE06 is almost never as stable as charge +1, except in Ga-rich films with no In.", "r²SCAN": 0.27, "LAK": 0.27, "HSE06": 0.272}, {"note": "Its form is shallow in r²SCAN, and may ionise in a larger cell. Its form leaves a lasting rearrangement of the film. Its form is of a sort that in HSE06 is almost never as stable as charge +1, except in Ga-rich films with no In.", "r²SCAN": 0.256, "LAK": 0.255, "HSE06": 0.258}, {"note": "Its form leaves a lasting rearrangement of the film. Its form is of a sort that in HSE06 is almost never as stable as charge +1, except in Ga-rich films with no In.", "r²SCAN": 0.248, "LAK": 0.247, "HSE06": 0.25}, {"note": "Its form is shallow in r²SCAN, and may ionise in a larger cell. Its form lies over another that a wider search found at its site. Its form is of a sort that in HSE06 is almost never as stable as charge +1, except in Ga-rich films with no In.", "r²SCAN": 0.287, "LAK": 0.287}, {"note": "Its form leaves a lasting rearrangement of the film. Its form is of a sort that in HSE06 is almost never as stable as charge +1, except in Ga-rich films with no In.", "r²SCAN": 0.272, "LAK": 0.272, "HSE06": 0.273}, {"note": "Its form is shallow in r²SCAN, and may ionise in a larger cell. Its form leaves a lasting rearrangement of the film. Its form lies over another that a wider search found at its site. Its form is of a sort that in HSE06 is almost never as stable as charge +1, except in Ga-rich films with no In.", "r²SCAN": 0.291, "LAK": 0.291, "HSE06": 0.293}, {"note": "Its form is shallow in r²SCAN, and may ionise in a larger cell. Its form leaves a lasting rearrangement of the film. Its form is of a sort that in HSE06 is almost never as stable as charge +1, except in Ga-rich films with no In. Its form relaxes to another structure in HSE06.", "r²SCAN": 0.21, "LAK": 0.208, "HSE06": 0.211}, {"note": "Its form is shallow in r²SCAN, and may ionise in a larger cell. Its form lies over another that a wider search found at its site. Its form is of a sort that in HSE06 is almost never as stable as charge +1, except in Ga-rich films with no In.", "r²SCAN": 0.259, "LAK": 0.258, "HSE06": 0.261}, {"note": "Its form is shallow in r²SCAN, and may ionise in a larger cell. Its form leaves a lasting rearrangement of the film. Its form is of a sort that in HSE06 is almost never as stable as charge +1, except in Ga-rich films with no In.", "r²SCAN": 0.296, "LAK": 0.296, "HSE06": 0.298}, {"note": "Its form is shallow in r²SCAN, and may ionise in a larger cell. Its form is of a sort that in HSE06 is almost never as stable as charge +1, except in Ga-rich films with no In.", "r²SCAN": 0.153, "LAK": 0.149, "HSE06": 0.153}, {"note": "Its form is shallow in r²SCAN, and may ionise in a larger cell. Its form leaves a lasting rearrangement of the film. Its form lies over another that a wider search found at its site. Its form is of a sort that in HSE06 is almost never as stable as charge +1, except in Ga-rich films with no In.", "r²SCAN": 0.251, "LAK": 0.25, "HSE06": 0.252}, {"note": "Its form is shallow in r²SCAN, and may ionise in a larger cell. Its form leaves a lasting rearrangement of the film. Its form is of a sort that in HSE06 is almost never as stable as charge +1, except in Ga-rich films with no In.", "r²SCAN": 0.263, "LAK": 0.262, "HSE06": 0.264}, {"note": "Its form is shallow in r²SCAN, and may ionise in a larger cell. Its form lies over another that a wider search found at its site. Its form is of a sort that in HSE06 is almost never as stable as charge +1, except in Ga-rich films with no In.", "r²SCAN": 0.155, "LAK": 0.15, "HSE06": 0.155}, {"note": "Its form is shallow in r²SCAN, and may ionise in a larger cell. Its form lies over another that a wider search found at its site. Its form is of a sort that in HSE06 is almost never as stable as charge +1, except in Ga-rich films with no In. Its form relaxes to another structure in HSE06.", "r²SCAN": 0.266, "HSE06": 0.268}, {"note": "Its form is shallow in r²SCAN, and may ionise in a larger cell. Its form leaves a lasting rearrangement of the film. Its form is of a sort that in HSE06 is almost never as stable as charge +1, except in Ga-rich films with no In.", "r²SCAN": 0.251, "LAK": 0.25, "HSE06": 0.253}, {"note": "Its form is shallow in r²SCAN, and may ionise in a larger cell. Its form is of a sort that in HSE06 is almost never as stable as charge +1, except in Ga-rich films with no In.", "r²SCAN": 0.287, "LAK": 0.287, "HSE06": 0.288}, {"note": "Its form is shallow in r²SCAN, and may ionise in a larger cell. Its form is of a sort that in HSE06 is almost never as stable as charge +1, except in Ga-rich films with no In.", "r²SCAN": 0.288, "LAK": 0.286}, {"note": "Its form is shallow in r²SCAN, and may ionise in a larger cell. Its form leaves a lasting rearrangement of the film. Its form is of a sort that in HSE06 is almost never as stable as charge +1, except in Ga-rich films with no In.", "r²SCAN": 0.183, "LAK": 0.179, "HSE06": 0.183}, {"note": "Its form is shallow in r²SCAN, and may ionise in a larger cell. Its form is of a sort that in HSE06 is almost never as stable as charge +1, except in Ga-rich films with no In.", "r²SCAN": 0.286, "LAK": 0.287, "HSE06": 0.288}, {"note": "Its form is shallow in r²SCAN, and may ionise in a larger cell. Its form leaves a lasting rearrangement of the film. Its form is of a sort that in HSE06 is almost never as stable as charge +1, except in Ga-rich films with no In.", "r²SCAN": 0.247, "LAK": 0.246, "HSE06": 0.249}, {"note": "Its form is shallow in r²SCAN, and may ionise in a larger cell. Its form leaves a lasting rearrangement of the film. Its form is of a sort that in HSE06 is almost never as stable as charge +1, except in Ga-rich films with no In.", "r²SCAN": 0.218, "LAK": 0.216, "HSE06": 0.22}, {"note": "Its form is shallow in r²SCAN, and may ionise in a larger cell. Its form is of a sort that in HSE06 is almost never as stable as charge +1, except in Ga-rich films with no In.", "r²SCAN": 0.248, "LAK": 0.247, "HSE06": 0.249}, {"note": "Its form is shallow in r²SCAN, and may ionise in a larger cell. Its form lies over another that a wider search found at its site. Its form is of a sort that in HSE06 is almost never as stable as charge +1, except in Ga-rich films with no In.", "r²SCAN": 0.272, "LAK": 0.272, "HSE06": 0.274}]}, {"quantity": "the size of ²H's C_Q at a hydroxyl's H at charge +1, in MHz", "methods_and_checks": ["Plane-wave PAW DFT in VASP 6.6.1, with the potentials In_d, Ga_d_GW, Zn, O and H, at 450 eV, in a periodic amorphous cell of about 72 metal atoms, made self-consistent at the one k-point (¼, ¼, ¼). Each run begins with a rough one in PBEsol, which in a charged cell gives a BRMIX warning, as it starts from neutral atoms. Every run is a single point at a structure that r²SCAN relaxed in our DFT code, in a cell that a learned potential had quenched. A defect's structure is a minimum from a search about one site. It needn't be the lowest there, nor its charge the stable one. The cell has one defect for about 100 O, and a uniform background cancels any charge. Its O are matched to the perfect film's by the least movement, which also names any vacant site, and a distance from the defect is from the nearest of that site and its H. r²SCAN and LAK are meta-GGAs, and HSE06 is a screened hybrid. A quadrupole coupling, as NMR sees it, is C_Q = eQV_zz/h, where V_zz is the largest principal value in size of the electric field gradient at the nucleus, with the atoms at rest and no spin. η is that tensor's asymmetry, from 0 to 1, and near 1 the sign of C_Q means little. Q is 2.85783 for ²H, −25.58 for ¹⁷O, 772 for ¹¹⁵In, 107 for ⁷¹Ga and 122 for ⁶⁷Zn, in mb (Pyykkö, Mol. Phys. 116, 1328, 2018), the last good to 8%. The cores are frozen, so their polarisation is left out. The atoms described are any H, any hydroxyl's O, the nearest metal to any H on metal and, where electrons are trapped, the nearby metal or pair of metals whose spheres gain most s electrons in r²SCAN. Beside an H, those must also match the metals that hold the electrons in our DFT code. If that leaves no O or no metal, the most changed one is added, which is that within 4 Å whose 1s level the defect moves most, up or down. In, Ga and Zn count as bonded to O within 2.65, 2.35 and 2.5 Å, and to H within 2.45, 2.2 and 2.25, and H to O within 1.3. Against PySCF's r²SCAN with all electrons in 11 small molecules, the gradients at In, Ga and Zn were on average 10 to 12% too small with the usual potentials, and 2 to 4% with semicore ones, which free the next s and p shells. With either they were about 4% too small at O, and 3% too large at H. In four cells of amorphous InGaZnO₄, semicore potentials raised In's by 10%, Ga's by 9% and Zn's by 4%. No value here is corrected for that. In five defects' cells with the usual potentials, a cutoff of 600 eV or four k-points moved an element's in r²SCAN by under 1% on average. No larger cell was tried, and no second code has repeated a film. Against seven measured couplings of Zn, Ga and O in crystalline oxides and hydroxides, r²SCAN's median miss was 20%, which misses our bar of 15%, LAK's 20% and HSE06's 18%. r²SCAN's were 20 to 26% too small at three Ga, 43% at the one Zn, and up to 17% too large at three O. With semicore potentials, which we tried afterwards, its median miss was 18%. We found none at In or H, or in a film."], "members": [{"note": "Its form leaves a lasting rearrangement of the film.", "r²SCAN": 0.302, "LAK": 0.303, "HSE06": 0.304}, {"r²SCAN": 0.212, "LAK": 0.209, "HSE06": 0.213}, {"r²SCAN": 0.304, "LAK": 0.305, "HSE06": 0.306}, {"r²SCAN": 0.207, "LAK": 0.205, "HSE06": 0.207}, {"r²SCAN": 0.286, "LAK": 0.286, "HSE06": 0.288}, {"r²SCAN": 0.287, "LAK": 0.288}, {"r²SCAN": 0.241, "LAK": 0.241, "HSE06": 0.242}, {"note": "Its form leaves a lasting rearrangement of the film. Its form lies over another that a wider search found at its site.", "r²SCAN": 0.285, "LAK": 0.286, "HSE06": 0.287}, {"r²SCAN": 0.277, "LAK": 0.276, "HSE06": 0.279}, {"note": "Its form leaves a lasting rearrangement of the film.", "r²SCAN": 0.161, "LAK": 0.158, "HSE06": 0.161}, {"r²SCAN": 0.201, "LAK": 0.199, "HSE06": 0.202}, {"r²SCAN": 0.188, "LAK": 0.185, "HSE06": 0.189}, {"r²SCAN": 0.283, "LAK": 0.283, "HSE06": 0.285}, {"r²SCAN": 0.271, "LAK": 0.271, "HSE06": 0.273}, {"r²SCAN": 0.257, "LAK": 0.256, "HSE06": 0.258}, {"r²SCAN": 0.213, "LAK": 0.211, "HSE06": 0.214}, {"r²SCAN": 0.292, "LAK": 0.292, "HSE06": 0.294}, {"note": "Its form lies over another that a wider search found at its site.", "r²SCAN": 0.172, "LAK": 0.169, "HSE06": 0.172}, {"r²SCAN": 0.175, "LAK": 0.172, "HSE06": 0.175}, {"note": "Its form leaves a lasting rearrangement of the film.", "r²SCAN": 0.273, "LAK": 0.273, "HSE06": 0.274}, {"HSE06": 0.291}, {"r²SCAN": 0.221, "LAK": 0.219, "HSE06": 0.221}, {"HSE06": 0.292}, {"note": "Its form leaves a lasting rearrangement of the film.", "r²SCAN": 0.287, "LAK": 0.287}, {"note": "Its form leaves a lasting rearrangement of the film.", "r²SCAN": 0.238, "LAK": 0.237, "HSE06": 0.239}, {"r²SCAN": 0.142, "LAK": 0.136, "HSE06": 0.143}, {"note": "Its form relaxes to another structure in HSE06.", "r²SCAN": 0.201, "LAK": 0.198, "HSE06": 0.202}, {"r²SCAN": 0.235, "LAK": 0.234, "HSE06": 0.236}, {"note": "Its form lies over another that a wider search found at its site.", "r²SCAN": 0.128, "LAK": 0.122, "HSE06": 0.128}, {"r²SCAN": 0.272, "LAK": 0.272, "HSE06": 0.273}]}, {"quantity": "the size of ²H's C_Q at an H on metal at charge −1, in MHz", "methods_and_checks": ["Plane-wave PAW DFT in VASP 6.6.1, with the potentials In_d, Ga_d_GW, Zn, O and H, at 450 eV, in a periodic amorphous cell of about 72 metal atoms, made self-consistent at the one k-point (¼, ¼, ¼). Each run begins with a rough one in PBEsol, which in a charged cell gives a BRMIX warning, as it starts from neutral atoms. Every run is a single point at a structure that r²SCAN relaxed in our DFT code, in a cell that a learned potential had quenched. A defect's structure is a minimum from a search about one site. It needn't be the lowest there, nor its charge the stable one. The cell has one defect for about 100 O, and a uniform background cancels any charge. Its O are matched to the perfect film's by the least movement, which also names any vacant site, and a distance from the defect is from the nearest of that site and its H. r²SCAN and LAK are meta-GGAs, and HSE06 is a screened hybrid. A quadrupole coupling, as NMR sees it, is C_Q = eQV_zz/h, where V_zz is the largest principal value in size of the electric field gradient at the nucleus, with the atoms at rest and no spin. η is that tensor's asymmetry, from 0 to 1, and near 1 the sign of C_Q means little. Q is 2.85783 for ²H, −25.58 for ¹⁷O, 772 for ¹¹⁵In, 107 for ⁷¹Ga and 122 for ⁶⁷Zn, in mb (Pyykkö, Mol. Phys. 116, 1328, 2018), the last good to 8%. The cores are frozen, so their polarisation is left out. The atoms described are any H, any hydroxyl's O, the nearest metal to any H on metal and, where electrons are trapped, the nearby metal or pair of metals whose spheres gain most s electrons in r²SCAN. Beside an H, those must also match the metals that hold the electrons in our DFT code. If that leaves no O or no metal, the most changed one is added, which is that within 4 Å whose 1s level the defect moves most, up or down. In, Ga and Zn count as bonded to O within 2.65, 2.35 and 2.5 Å, and to H within 2.45, 2.2 and 2.25, and H to O within 1.3. Against PySCF's r²SCAN with all electrons in 11 small molecules, the gradients at In, Ga and Zn were on average 10 to 12% too small with the usual potentials, and 2 to 4% with semicore ones, which free the next s and p shells. With either they were about 4% too small at O, and 3% too large at H. In four cells of amorphous InGaZnO₄, semicore potentials raised In's by 10%, Ga's by 9% and Zn's by 4%. No value here is corrected for that. In five defects' cells with the usual potentials, a cutoff of 600 eV or four k-points moved an element's in r²SCAN by under 1% on average. No larger cell was tried, and no second code has repeated a film. Against seven measured couplings of Zn, Ga and O in crystalline oxides and hydroxides, r²SCAN's median miss was 20%, which misses our bar of 15%, LAK's 20% and HSE06's 18%. r²SCAN's were 20 to 26% too small at three Ga, 43% at the one Zn, and up to 17% too large at three O. With semicore potentials, which we tried afterwards, its median miss was 18%. We found none at In or H, or in a film."], "members": [{"note": "Its form is of a sort that usually isn't the lowest at this charge.", "r²SCAN": 0.047, "LAK": 0.048, "HSE06": 0.049}, {"note": "Its form is of a sort that usually isn't the lowest at this charge.", "r²SCAN": 0.051, "LAK": 0.053, "HSE06": 0.053}, {"note": "Its form is of a sort that usually isn't the lowest at this charge.", "r²SCAN": 0.065, "LAK": 0.067, "HSE06": 0.066}, {"note": "Its form is of a sort that usually isn't the lowest at this charge.", "r²SCAN": 0.046, "LAK": 0.048, "HSE06": 0.047}, {"note": "Its form leaves a lasting rearrangement of the film. Its form is of a sort that usually isn't the lowest at this charge.", "r²SCAN": 0.05, "LAK": 0.052, "HSE06": 0.051}, {"note": "Its form leaves a lasting rearrangement of the film. Its form is of a sort that usually isn't the lowest at this charge.", "r²SCAN": 0.026, "LAK": 0.027, "HSE06": 0.028}, {"note": "Its form is of a sort that usually isn't the lowest at this charge.", "r²SCAN": 0.047, "LAK": 0.049, "HSE06": 0.049}, {"note": "Its form leaves a lasting rearrangement of the film. Its form is of a sort that usually isn't the lowest at this charge.", "r²SCAN": 0.048, "LAK": 0.05, "HSE06": 0.05}, {"note": "Its form is of a sort that usually isn't the lowest at this charge.", "r²SCAN": 0.031, "LAK": 0.032, "HSE06": 0.033}, {"note": "Its form is of a sort that usually isn't the lowest at this charge.", "r²SCAN": 0.059, "LAK": 0.06, "HSE06": 0.061}, {"note": "Its form is of a sort that usually isn't the lowest at this charge.", "r²SCAN": 0.057, "LAK": 0.058, "HSE06": 0.059}, {"note": "Its form is of a sort that usually isn't the lowest at this charge.", "r²SCAN": 0.074, "LAK": 0.077, "HSE06": 0.076}, {"note": "Its form is of a sort that usually isn't the lowest at this charge.", "r²SCAN": 0.047, "LAK": 0.049, "HSE06": 0.049}, {"note": "Its form is of a sort that usually isn't the lowest at this charge.", "r²SCAN": 0.069, "LAK": 0.071, "HSE06": 0.071}, {"note": "Its form is of a sort that usually isn't the lowest at this charge.", "r²SCAN": 0.038, "LAK": 0.04, "HSE06": 0.04}, {"note": "Its form is of a sort that usually isn't the lowest at this charge.", "r²SCAN": 0.014, "LAK": 0.015, "HSE06": 0.014}, {"note": "Its form is of a sort that usually isn't the lowest at this charge.", "r²SCAN": 0.045, "LAK": 0.046, "HSE06": 0.046}, {"note": "Its form is of a sort that usually isn't the lowest at this charge.", "r²SCAN": 0.038, "LAK": 0.039, "HSE06": 0.039}, {"note": "Its form leaves a lasting rearrangement of the film. Its form is of a sort that usually isn't the lowest at this charge.", "r²SCAN": 0.042, "LAK": 0.044, "HSE06": 0.044}, {"note": "Its form is of a sort that usually isn't the lowest at this charge.", "r²SCAN": 0.067, "LAK": 0.069, "HSE06": 0.069}, {"note": "Its form leaves a lasting rearrangement of the film. Its form is of a sort that usually isn't the lowest at this charge.", "r²SCAN": 0.061, "LAK": 0.063, "HSE06": 0.062}, {"note": "Its form is of a sort that usually isn't the lowest at this charge.", "r²SCAN": 0.059, "LAK": 0.06, "HSE06": 0.062}, {"note": "Its form leaves a lasting rearrangement of the film. Its form is of a sort that usually isn't the lowest at this charge.", "r²SCAN": 0.066, "LAK": 0.068, "HSE06": 0.068}, {"note": "Its form is of a sort that usually isn't the lowest at this charge.", "r²SCAN": 0.062, "LAK": 0.064, "HSE06": 0.064}, {"note": "Its form is of a sort that usually isn't the lowest at this charge.", "r²SCAN": 0.038, "LAK": 0.039, "HSE06": 0.039}, {"note": "Its form leaves a lasting rearrangement of the film. Its form is of a sort that usually isn't the lowest at this charge.", "r²SCAN": 0.062, "LAK": 0.064, "HSE06": 0.062}, {"note": "Its form leaves a lasting rearrangement of the film. Its form is of a sort that usually isn't the lowest at this charge.", "r²SCAN": 0.068, "LAK": 0.07, "HSE06": 0.07}, {"note": "Its form is of a sort that usually isn't the lowest at this charge.", "r²SCAN": 0.053, "LAK": 0.055, "HSE06": 0.054}], "agreement": {"margin": 0.002, "all methods": {"on_each_member's_sign": {"agree": 28, "disagree": 0}, "on_each_pair's_order": {"agree": 335, "disagree": 0, "too_close_to_tell": 43}}, "LAK against r²SCAN": {"on_each_member's_sign": {"agree": 28, "disagree": 0}, "on_each_pair's_order": {"agree": 342, "disagree": 0, "too_close_to_tell": 36}, "mean_difference": 0.00168, "mean_absolute_difference_as_percent_of_the_mean_size": 3.3, "mean_absolute_difference_in_changes_between_members_as_percent_of_their_mean_size": 3.4}, "HSE06 against r²SCAN": {"on_each_member's_sign": {"agree": 28, "disagree": 0}, "on_each_pair's_order": {"agree": 335, "disagree": 0, "too_close_to_tell": 43}, "mean_difference": 0.00161, "mean_absolute_difference_as_percent_of_the_mean_size": 3.1, "mean_absolute_difference_in_changes_between_members_as_percent_of_their_mean_size": 4.3}}}, {"quantity": "the size of ¹¹⁵In's C_Q at a metal with a share of the trapped electrons at charge −1 (with two electrons trapped on metals), in MHz", "methods_and_checks": ["Plane-wave PAW DFT in VASP 6.6.1, with the potentials In_d, Ga_d_GW, Zn, O and H, at 450 eV, in a periodic amorphous cell of about 72 metal atoms, made self-consistent at the one k-point (¼, ¼, ¼). Each run begins with a rough one in PBEsol, which in a charged cell gives a BRMIX warning, as it starts from neutral atoms. Every run is a single point at a structure that r²SCAN relaxed in our DFT code, in a cell that a learned potential had quenched. A defect's structure is a minimum from a search about one site. It needn't be the lowest there, nor its charge the stable one. The cell has one defect for about 100 O, and a uniform background cancels any charge. Its O are matched to the perfect film's by the least movement, which also names any vacant site, and a distance from the defect is from the nearest of that site and its H. r²SCAN and LAK are meta-GGAs, and HSE06 is a screened hybrid. A quadrupole coupling, as NMR sees it, is C_Q = eQV_zz/h, where V_zz is the largest principal value in size of the electric field gradient at the nucleus, with the atoms at rest and no spin. η is that tensor's asymmetry, from 0 to 1, and near 1 the sign of C_Q means little. Q is 2.85783 for ²H, −25.58 for ¹⁷O, 772 for ¹¹⁵In, 107 for ⁷¹Ga and 122 for ⁶⁷Zn, in mb (Pyykkö, Mol. Phys. 116, 1328, 2018), the last good to 8%. The cores are frozen, so their polarisation is left out. The atoms described are any H, any hydroxyl's O, the nearest metal to any H on metal and, where electrons are trapped, the nearby metal or pair of metals whose spheres gain most s electrons in r²SCAN. Beside an H, those must also match the metals that hold the electrons in our DFT code. If that leaves no O or no metal, the most changed one is added, which is that within 4 Å whose 1s level the defect moves most, up or down. In, Ga and Zn count as bonded to O within 2.65, 2.35 and 2.5 Å, and to H within 2.45, 2.2 and 2.25, and H to O within 1.3. Against PySCF's r²SCAN with all electrons in 11 small molecules, the gradients at In, Ga and Zn were on average 10 to 12% too small with the usual potentials, and 2 to 4% with semicore ones, which free the next s and p shells. With either they were about 4% too small at O, and 3% too large at H. In four cells of amorphous InGaZnO₄, semicore potentials raised In's by 10%, Ga's by 9% and Zn's by 4%. No value here is corrected for that. In five defects' cells with the usual potentials, a cutoff of 600 eV or four k-points moved an element's in r²SCAN by under 1% on average. No larger cell was tried, and no second code has repeated a film. Against seven measured couplings of Zn, Ga and O in crystalline oxides and hydroxides, r²SCAN's median miss was 20%, which misses our bar of 15%, LAK's 20% and HSE06's 18%. r²SCAN's were 20 to 26% too small at three Ga, 43% at the one Zn, and up to 17% too large at three O. With semicore potentials, which we tried afterwards, its median miss was 18%. We found none at In or H, or in a film."], "members": [{"member": "cell 1, site 103, In 10 (4 O)", "note": "Its form leaves a lasting rearrangement of the film. Its form is of a sort that in HSE06 is almost never as stable as charge +1, except in Ga-rich films with no In.", "r²SCAN": 308.0, "LAK": 312.0, "HSE06": 331.0}, {"member": "cell 1, site 137, In 3 (3 O)", "note": "Its form leaves a lasting rearrangement of the film. Its form is of a sort that in HSE06 is almost never as stable as charge +1, except in Ga-rich films with no In.", "r²SCAN": 400.0, "LAK": 416.0, "HSE06": 424.0}, {"member": "cell 1, site 138, In 2 (3 O)", "note": "Its form is shallow in r²SCAN, and may ionise in a larger cell. Its form is of a sort that in HSE06 is almost never as stable as charge +1, except in Ga-rich films with no In. Its form relaxes to another structure in HSE06.", "r²SCAN": 326.0, "LAK": 341.0, "HSE06": 349.0}, {"member": "cell 1, site 149, In 2 (3 O)", "note": "Its form is shallow in r²SCAN, and may ionise in a larger cell. Its form leaves a lasting rearrangement of the film. Its form is of a sort that in HSE06 is almost never as stable as charge +1, except in Ga-rich films with no In.", "r²SCAN": 307.0, "LAK": 311.0, "HSE06": 324.0}, {"member": "cell 1, site 149, In 26 (4 O)", "note": "Its form is shallow in r²SCAN, and may ionise in a larger cell. Its form leaves a lasting rearrangement of the film. Its form is of a sort that in HSE06 is almost never as stable as charge +1, except in Ga-rich films with no In.", "r²SCAN": 165.0, "LAK": 163.0, "HSE06": 175.0}, {"note": "Its form is shallow in r²SCAN, and may ionise in a larger cell. Its form leaves a lasting rearrangement of the film. Its form lies over another that a wider search found at its site. Its form is of a sort that in HSE06 is almost never as stable as charge +1, except in Ga-rich films with no In.", "r²SCAN": 228.0, "LAK": 240.0, "HSE06": 245.0}, {"member": "cell 2, site 112, In 24 (3 O)", "note": "Its form is shallow in r²SCAN, and may ionise in a larger cell. Its form leaves a lasting rearrangement of the film. Its form is of a sort that in HSE06 is almost never as stable as charge +1, except in Ga-rich films with no In.", "r²SCAN": 313.0, "LAK": 317.0, "HSE06": 328.0}, {"note": "Its form is shallow in r²SCAN, and may ionise in a larger cell. Its form lies over another that a wider search found at its site. Its form is of a sort that in HSE06 is almost never as stable as charge +1, except in Ga-rich films with no In."}, {"member": "cell 2, site 145, In 17 (4 O)", "note": "Its form leaves a lasting rearrangement of the film. Its form is of a sort that in HSE06 is almost never as stable as charge +1, except in Ga-rich films with no In.", "r²SCAN": 264.0, "LAK": 280.0, "HSE06": 281.0}, {"member": "cell 2, site 145, In 22 (4 O)", "note": "Its form leaves a lasting rearrangement of the film. Its form is of a sort that in HSE06 is almost never as stable as charge +1, except in Ga-rich films with no In.", "r²SCAN": 251.0, "LAK": 254.0, "HSE06": 261.0}, {"member": "cell 3, site 73, In 1 (3 O)", "note": "Its form leaves a lasting rearrangement of the film. Its form is of a sort that in HSE06 is almost never as stable as charge +1, except in Ga-rich films with no In.", "r²SCAN": 372.0, "LAK": 374.0, "HSE06": 391.0}, {"member": "cell 3, site 79, In 8 (4 O)", "note": "Its form is shallow in r²SCAN, and may ionise in a larger cell. Its form lies over another that a wider search found at its site. Its form is of a sort that in HSE06 is almost never as stable as charge +1, except in Ga-rich films with no In.", "r²SCAN": 376.0, "LAK": 392.0, "HSE06": 401.0}, {"member": "cell 3, site 97, In 15 (3 O)", "note": "Its form leaves a lasting rearrangement of the film. Its form is of a sort that in HSE06 is almost never as stable as charge +1, except in Ga-rich films with no In.", "r²SCAN": 353.0, "LAK": 370.0, "HSE06": 375.0}, {"member": "cell 4, site 100, In 9 (4 O)", "note": "Its form is shallow in r²SCAN, and may ionise in a larger cell. Its form leaves a lasting rearrangement of the film. Its form lies over another that a wider search found at its site. Its form is of a sort that in HSE06 is almost never as stable as charge +1, except in Ga-rich films with no In.", "r²SCAN": 324.0, "LAK": 337.0, "HSE06": 347.0}, {"member": "cell 4, site 115, In 8 (4 O)", "note": "Its form is shallow in r²SCAN, and may ionise in a larger cell. Its form leaves a lasting rearrangement of the film. Its form is of a sort that in HSE06 is almost never as stable as charge +1, except in Ga-rich films with no In. Its form relaxes to another structure in HSE06.", "r²SCAN": 285.0, "LAK": 297.0, "HSE06": 308.0}, {"member": "cell 4, site 151, In 18 (3 O)", "note": "Its form is shallow in r²SCAN, and may ionise in a larger cell. Its form lies over another that a wider search found at its site. Its form is of a sort that in HSE06 is almost never as stable as charge +1, except in Ga-rich films with no In.", "r²SCAN": 262.0, "LAK": 275.0, "HSE06": 283.0}, {"member": "cell 4, site 151, from a search of the whole cell, In 18 (3 O)", "note": "Its form is shallow in r²SCAN, and may ionise in a larger cell. Its form leaves a lasting rearrangement of the film. Its form is of a sort that in HSE06 is almost never as stable as charge +1, except in Ga-rich films with no In.", "r²SCAN": 239.0, "LAK": 245.0, "HSE06": 251.0}, {"member": "cell 4, site 81, In 26 (4 O)", "note": "Its form is shallow in r²SCAN, and may ionise in a larger cell. Its form is of a sort that in HSE06 is almost never as stable as charge +1, except in Ga-rich films with no In.", "r²SCAN": 316.0, "LAK": 330.0, "HSE06": 341.0}, {"member": "cell 5, site 123, In 3 (4 O)", "note": "Its form is shallow in r²SCAN, and may ionise in a larger cell. Its form leaves a lasting rearrangement of the film. Its form lies over another that a wider search found at its site. Its form is of a sort that in HSE06 is almost never as stable as charge +1, except in Ga-rich films with no In.", "r²SCAN": 272.0, "LAK": 286.0, "HSE06": 297.0}, {"member": "cell 5, site 148, In 16 (4 O)", "note": "Its form is shallow in r²SCAN, and may ionise in a larger cell. Its form leaves a lasting rearrangement of the film. Its form is of a sort that in HSE06 is almost never as stable as charge +1, except in Ga-rich films with no In.", "r²SCAN": 73.0, "LAK": 85.0, "HSE06": 88.0}, {"member": "cell 5, site 156, In 20 (3 O)", "note": "Its form is shallow in r²SCAN, and may ionise in a larger cell. Its form lies over another that a wider search found at its site. Its form is of a sort that in HSE06 is almost never as stable as charge +1, except in Ga-rich films with no In.", "r²SCAN": 317.0, "LAK": 337.0, "HSE06": 348.0}, {"member": "cell 5, site 156, from a search of the whole cell, In 3 (5 O)", "note": "Its form is shallow in r²SCAN, and may ionise in a larger cell. Its form lies over another that a wider search found at its site. Its form is of a sort that in HSE06 is almost never as stable as charge +1, except in Ga-rich films with no In. Its form relaxes to another structure in HSE06.", "r²SCAN": 160.0, "LAK": 176.0, "HSE06": 180.0}, {"member": "cell 5, site 76, In 20 (4 O)", "note": "Its form is shallow in r²SCAN, and may ionise in a larger cell. Its form leaves a lasting rearrangement of the film. Its form is of a sort that in HSE06 is almost never as stable as charge +1, except in Ga-rich films with no In.", "r²SCAN": 308.0, "LAK": 326.0, "HSE06": 332.0}, {"member": "cell 5, site 76, In 9 (5 O)", "note": "Its form is shallow in r²SCAN, and may ionise in a larger cell. Its form leaves a lasting rearrangement of the film. Its form is of a sort that in HSE06 is almost never as stable as charge +1, except in Ga-rich films with no In.", "r²SCAN": 182.0, "LAK": 190.0, "HSE06": 196.0}, {"member": "cell 6, site 120, In 12 (4 O)", "note": "Its form is shallow in r²SCAN, and may ionise in a larger cell. Its form is of a sort that in HSE06 is almost never as stable as charge +1, except in Ga-rich films with no In.", "r²SCAN": 304.0, "LAK": 321.0, "HSE06": 326.0}, {"member": "cell 6, site 130, In 15 (4 O)", "note": "Its form is shallow in r²SCAN, and may ionise in a larger cell. Its form is of a sort that in HSE06 is almost never as stable as charge +1, except in Ga-rich films with no In.", "r²SCAN": 370.0, "LAK": 383.0, "HSE06": 395.0}, {"note": "Its form is shallow in r²SCAN, and may ionise in a larger cell. Its form leaves a lasting rearrangement of the film. Its form is of a sort that in HSE06 is almost never as stable as charge +1, except in Ga-rich films with no In.", "r²SCAN": 227.0, "LAK": 231.0, "HSE06": 240.0}, {"note": "Its form is shallow in r²SCAN, and may ionise in a larger cell. Its form leaves a lasting rearrangement of the film. Its form is of a sort that in HSE06 is almost never as stable as charge +1, except in Ga-rich films with no In.", "r²SCAN": 225.0, "LAK": 234.0, "HSE06": 241.0}, {"member": "cell 6, site 82, In 26 (4 O)", "note": "Its form is shallow in r²SCAN, and may ionise in a larger cell. Its form is of a sort that in HSE06 is almost never as stable as charge +1, except in Ga-rich films with no In.", "r²SCAN": 310.0, "LAK": 322.0, "HSE06": 333.0}, {"member": "cell 7, site 100, In 7 (5 O)", "note": "Its form is shallow in r²SCAN, and may ionise in a larger cell. Its form leaves a lasting rearrangement of the film. Its form is of a sort that in HSE06 is almost never as stable as charge +1, except in Ga-rich films with no In.", "r²SCAN": 528.0, "LAK": 539.0, "HSE06": 555.0}, {"member": "cell 7, site 101, In 19 (5 O)", "note": "Its form is shallow in r²SCAN, and may ionise in a larger cell. Its form leaves a lasting rearrangement of the film. Its form is of a sort that in HSE06 is almost never as stable as charge +1, except in Ga-rich films with no In.", "r²SCAN": 166.0, "LAK": 173.0, "HSE06": 176.0}, {"member": "cell 7, site 121, In 17 (3 O)", "note": "Its form is shallow in r²SCAN, and may ionise in a larger cell. Its form is of a sort that in HSE06 is almost never as stable as charge +1, except in Ga-rich films with no In.", "r²SCAN": 229.0, "LAK": 236.0, "HSE06": 241.0}, {"member": "cell 7, site 121, In 7 (4 O)", "note": "Its form is shallow in r²SCAN, and may ionise in a larger cell. Its form is of a sort that in HSE06 is almost never as stable as charge +1, except in Ga-rich films with no In.", "r²SCAN": 383.0, "LAK": 393.0, "HSE06": 409.0}, {"member": "cell 7, site 139, In 24 (5 O)", "note": "Its form is shallow in r²SCAN, and may ionise in a larger cell. Its form lies over another that a wider search found at its site. Its form is of a sort that in HSE06 is almost never as stable as charge +1, except in Ga-rich films with no In.", "r²SCAN": 384.0, "LAK": 400.0, "HSE06": 414.0}]}, {"quantity": "the size of ¹⁷O's C_Q at a hydroxyl's O at charge +1, in MHz", "methods_and_checks": ["Plane-wave PAW DFT in VASP 6.6.1, with the potentials In_d, Ga_d_GW, Zn, O and H, at 450 eV, in a periodic amorphous cell of about 72 metal atoms, made self-consistent at the one k-point (¼, ¼, ¼). Each run begins with a rough one in PBEsol, which in a charged cell gives a BRMIX warning, as it starts from neutral atoms. Every run is a single point at a structure that r²SCAN relaxed in our DFT code, in a cell that a learned potential had quenched. A defect's structure is a minimum from a search about one site. It needn't be the lowest there, nor its charge the stable one. The cell has one defect for about 100 O, and a uniform background cancels any charge. Its O are matched to the perfect film's by the least movement, which also names any vacant site, and a distance from the defect is from the nearest of that site and its H. r²SCAN and LAK are meta-GGAs, and HSE06 is a screened hybrid. A quadrupole coupling, as NMR sees it, is C_Q = eQV_zz/h, where V_zz is the largest principal value in size of the electric field gradient at the nucleus, with the atoms at rest and no spin. η is that tensor's asymmetry, from 0 to 1, and near 1 the sign of C_Q means little. Q is 2.85783 for ²H, −25.58 for ¹⁷O, 772 for ¹¹⁵In, 107 for ⁷¹Ga and 122 for ⁶⁷Zn, in mb (Pyykkö, Mol. Phys. 116, 1328, 2018), the last good to 8%. The cores are frozen, so their polarisation is left out. The atoms described are any H, any hydroxyl's O, the nearest metal to any H on metal and, where electrons are trapped, the nearby metal or pair of metals whose spheres gain most s electrons in r²SCAN. Beside an H, those must also match the metals that hold the electrons in our DFT code. If that leaves no O or no metal, the most changed one is added, which is that within 4 Å whose 1s level the defect moves most, up or down. In, Ga and Zn count as bonded to O within 2.65, 2.35 and 2.5 Å, and to H within 2.45, 2.2 and 2.25, and H to O within 1.3. Against PySCF's r²SCAN with all electrons in 11 small molecules, the gradients at In, Ga and Zn were on average 10 to 12% too small with the usual potentials, and 2 to 4% with semicore ones, which free the next s and p shells. With either they were about 4% too small at O, and 3% too large at H. In four cells of amorphous InGaZnO₄, semicore potentials raised In's by 10%, Ga's by 9% and Zn's by 4%. No value here is corrected for that. In five defects' cells with the usual potentials, a cutoff of 600 eV or four k-points moved an element's in r²SCAN by under 1% on average. No larger cell was tried, and no second code has repeated a film. Against seven measured couplings of Zn, Ga and O in crystalline oxides and hydroxides, r²SCAN's median miss was 20%, which misses our bar of 15%, LAK's 20% and HSE06's 18%. r²SCAN's were 20 to 26% too small at three Ga, 43% at the one Zn, and up to 17% too large at three O. With semicore potentials, which we tried afterwards, its median miss was 18%. We found none at In or H, or in a film."], "members": [{"member": "cell 1, site 103, O 110 (InZn2)", "note": "Its form leaves a lasting rearrangement of the film.", "r²SCAN": 7.04, "LAK": 7.37, "HSE06": 7.05}, {"member": "cell 1, site 137, O 97 (InZn2)", "r²SCAN": 4.42, "LAK": 4.59, "HSE06": 4.49}, {"member": "cell 1, site 138, O 142 (In2Zn)", "r²SCAN": 6.85, "LAK": 7.18, "HSE06": 6.83}, {"member": "cell 1, site 149, O 148 (In2Zn)", "r²SCAN": 4.45, "LAK": 4.74, "HSE06": 4.48}, {"r²SCAN": 5.94, "LAK": 6.24, "HSE06": 5.95}, {"member": "cell 2, site 112, O 76 (In2Zn)", "r²SCAN": 6.53, "LAK": 6.87, "HSE06": 6.53}, {"r²SCAN": 5.91, "LAK": 6.08, "HSE06": 5.98}, {"member": "cell 2, site 145, O 145 (In3)", "note": "Its form leaves a lasting rearrangement of the film. Its form lies over another that a wider search found at its site.", "r²SCAN": 6.88, "LAK": 7.21, "HSE06": 6.81}, {"member": "cell 3, site 131, O 87 (In2Zn)", "r²SCAN": 6.38, "LAK": 6.8, "HSE06": 6.33}, {"member": "cell 3, site 73, O 155 (In2Zn)", "note": "Its form leaves a lasting rearrangement of the film.", "r²SCAN": 3.31, "LAK": 3.61, "HSE06": 3.37}, {"member": "cell 3, site 79, O 146 (In2Zn)", "r²SCAN": 3.98, "LAK": 4.24, "HSE06": 4.04}, {"member": "cell 3, site 97, O 80 (InZn2)", "r²SCAN": 4.53, "LAK": 4.56, "HSE06": 4.63}, {"member": "cell 4, site 100, O 86 (In2Zn)", "r²SCAN": 6.24, "LAK": 6.61, "HSE06": 6.23}, {"member": "cell 4, site 115, O 152 (In2Zn)", "r²SCAN": 5.26, "LAK": 5.64, "HSE06": 5.22}, {"member": "cell 4, site 151, O 102 (In2)", "r²SCAN": 6.41, "LAK": 6.34, "HSE06": 6.57}, {"member": "cell 4, site 81, O 81 (InZn2)", "r²SCAN": 4.14, "LAK": 4.38, "HSE06": 4.24}, {"member": "cell 5, site 123, O 139 (In3)", "r²SCAN": 5.8, "LAK": 6.15, "HSE06": 5.73}, {"member": "cell 5, site 148, O 111 (InZn2)", "note": "Its form lies over another that a wider search found at its site.", "r²SCAN": 3.57, "LAK": 3.91, "HSE06": 3.59}, {"member": "cell 5, site 148, from a later search, O 111 (InZn2)", "r²SCAN": 3.37, "LAK": 3.68, "HSE06": 3.39}, {"member": "cell 5, site 156, O 156 (Zn3)", "note": "Its form leaves a lasting rearrangement of the film.", "r²SCAN": 5.52, "LAK": 5.82, "HSE06": 5.57}, {"member": "cell 5, site 76, O 138 (InZn2)", "r²SCAN": 6.29, "LAK": 6.67, "HSE06": 6.29}, {"member": "cell 6, site 120, O 148 (In3)", "r²SCAN": 5.63, "LAK": 5.79, "HSE06": 5.67}, {"member": "cell 6, site 130, O 118 (In2Zn)", "r²SCAN": 6.35, "LAK": 6.74, "HSE06": 6.29}, {"note": "Its form leaves a lasting rearrangement of the film.", "r²SCAN": 5.9, "LAK": 6.25, "HSE06": 5.87}, {"member": "cell 6, site 82, O 80 (In2Zn)", "note": "Its form leaves a lasting rearrangement of the film.", "r²SCAN": 5.21, "LAK": 5.51, "HSE06": 5.22}, {"member": "cell 7, site 100, O 112 (In2Zn)", "r²SCAN": 3.24, "LAK": 3.67, "HSE06": 3.18}, {"member": "cell 7, site 101, O 142 (In3)", "note": "Its form relaxes to another structure in HSE06.", "r²SCAN": 4.79, "LAK": 5.11, "HSE06": 4.76}, {"member": "cell 7, site 121, O 119 (In2)", "r²SCAN": 5.48, "LAK": 5.5, "HSE06": 5.64}, {"member": "cell 7, site 139, O 155 (In3)", "note": "Its form lies over another that a wider search found at its site.", "r²SCAN": 4.4, "LAK": 4.42, "HSE06": 4.45}, {"member": "cell 7, site 139, from a later search, O 90 (In3)", "r²SCAN": 5.7, "LAK": 5.98, "HSE06": 5.7}], "agreement": {"margin": 0.02, "all methods": {"on_each_member's_sign": {"agree": 30, "disagree": 0}, "on_each_pair's_order": {"agree": 412, "disagree": 14, "too_close_to_tell": 9}}, "LAK against r²SCAN": {"on_each_member's_sign": {"agree": 30, "disagree": 0}, "on_each_pair's_order": {"agree": 420, "disagree": 10, "too_close_to_tell": 5}, "mean_difference": 0.271, "mean_absolute_difference_as_percent_of_the_mean_size": 5.2, "mean_absolute_difference_in_changes_between_members_as_percent_of_their_mean_size": 10.1}, "HSE06 against r²SCAN": {"on_each_member's_sign": {"agree": 30, "disagree": 0}, "on_each_pair's_order": {"agree": 425, "disagree": 3, "too_close_to_tell": 7}, "mean_difference": 0.0193, "mean_absolute_difference_as_percent_of_the_mean_size": 0.9, "mean_absolute_difference_in_changes_between_members_as_percent_of_their_mean_size": 5.3}}}, {"quantity": "the size of ¹⁷O's C_Q at the most changed O within 4 Å at charge −1, in MHz", "methods_and_checks": ["Plane-wave PAW DFT in VASP 6.6.1, with the potentials In_d, Ga_d_GW, Zn, O and H, at 450 eV, in a periodic amorphous cell of about 72 metal atoms, made self-consistent at the one k-point (¼, ¼, ¼). Each run begins with a rough one in PBEsol, which in a charged cell gives a BRMIX warning, as it starts from neutral atoms. Every run is a single point at a structure that r²SCAN relaxed in our DFT code, in a cell that a learned potential had quenched. A defect's structure is a minimum from a search about one site. It needn't be the lowest there, nor its charge the stable one. The cell has one defect for about 100 O, and a uniform background cancels any charge. Its O are matched to the perfect film's by the least movement, which also names any vacant site, and a distance from the defect is from the nearest of that site and its H. r²SCAN and LAK are meta-GGAs, and HSE06 is a screened hybrid. A quadrupole coupling, as NMR sees it, is C_Q = eQV_zz/h, where V_zz is the largest principal value in size of the electric field gradient at the nucleus, with the atoms at rest and no spin. η is that tensor's asymmetry, from 0 to 1, and near 1 the sign of C_Q means little. Q is 2.85783 for ²H, −25.58 for ¹⁷O, 772 for ¹¹⁵In, 107 for ⁷¹Ga and 122 for ⁶⁷Zn, in mb (Pyykkö, Mol. Phys. 116, 1328, 2018), the last good to 8%. The cores are frozen, so their polarisation is left out. The atoms described are any H, any hydroxyl's O, the nearest metal to any H on metal and, where electrons are trapped, the nearby metal or pair of metals whose spheres gain most s electrons in r²SCAN. Beside an H, those must also match the metals that hold the electrons in our DFT code. If that leaves no O or no metal, the most changed one is added, which is that within 4 Å whose 1s level the defect moves most, up or down. In, Ga and Zn count as bonded to O within 2.65, 2.35 and 2.5 Å, and to H within 2.45, 2.2 and 2.25, and H to O within 1.3. Against PySCF's r²SCAN with all electrons in 11 small molecules, the gradients at In, Ga and Zn were on average 10 to 12% too small with the usual potentials, and 2 to 4% with semicore ones, which free the next s and p shells. With either they were about 4% too small at O, and 3% too large at H. In four cells of amorphous InGaZnO₄, semicore potentials raised In's by 10%, Ga's by 9% and Zn's by 4%. No value here is corrected for that. In five defects' cells with the usual potentials, a cutoff of 600 eV or four k-points moved an element's in r²SCAN by under 1% on average. No larger cell was tried, and no second code has repeated a film. Against seven measured couplings of Zn, Ga and O in crystalline oxides and hydroxides, r²SCAN's median miss was 20%, which misses our bar of 15%, LAK's 20% and HSE06's 18%. r²SCAN's were 20 to 26% too small at three Ga, 43% at the one Zn, and up to 17% too large at three O. With semicore potentials, which we tried afterwards, its median miss was 18%. We found none at In or H, or in a film."], "members": [{"member": "cell 1, site 103, O 145 (In2Zn)", "note": "Its form is of a sort that usually isn't the lowest at this charge.", "r²SCAN": 4.25, "LAK": 3.85, "HSE06": 4.52}, {"member": "cell 1, site 137, O 81 (In3Ga)", "note": "Its form is of a sort that usually isn't the lowest at this charge.", "r²SCAN": 4.62, "LAK": 4.45, "HSE06": 4.81}, {"member": "cell 1, site 138, O 157 (GaZn3)", "note": "Its form is of a sort that usually isn't the lowest at this charge.", "r²SCAN": 1.14, "LAK": 1.14, "HSE06": 1.14}, {"member": "cell 1, site 149, O 149 (In2Zn2)", "note": "Its form is of a sort that usually isn't the lowest at this charge.", "r²SCAN": 2.38, "LAK": 2.32, "HSE06": 2.44}, {"note": "Its form leaves a lasting rearrangement of the film. Its form is of a sort that usually isn't the lowest at this charge.", "r²SCAN": 4.26, "LAK": 3.97, "HSE06": 4.49}, {"member": "cell 2, site 112, O 112 (InZn3)", "note": "Its form leaves a lasting rearrangement of the film. Its form is of a sort that usually isn't the lowest at this charge.", "r²SCAN": 2.24, "LAK": 2.04, "HSE06": 2.46}, {"note": "Its form is of a sort that usually isn't the lowest at this charge.", "r²SCAN": 3.28, "LAK": 3.06, "HSE06": 3.45}, {"member": "cell 2, site 145, O 119 (In4)", "note": "Its form leaves a lasting rearrangement of the film. Its form is of a sort that usually isn't the lowest at this charge.", "r²SCAN": 2.16, "LAK": 2.02, "HSE06": 2.3}, {"member": "cell 3, site 131, O 134 (InZn3)", "note": "Its form is of a sort that usually isn't the lowest at this charge.", "r²SCAN": 2.2, "LAK": 2.1, "HSE06": 2.4}, {"member": "cell 3, site 73, O 73 (InGaZn)", "note": "Its form is of a sort that usually isn't the lowest at this charge.", "r²SCAN": 4.67, "LAK": 4.54, "HSE06": 4.83}, {"member": "cell 3, site 79, O 123 (In2Zn2)", "note": "Its form is of a sort that usually isn't the lowest at this charge.", "r²SCAN": 3.28, "LAK": 3.08, "HSE06": 3.45}, {"member": "cell 3, site 97, O 93 (InGaZn2)", "note": "Its form is of a sort that usually isn't the lowest at this charge.", "r²SCAN": 1.37, "LAK": 1.3, "HSE06": 1.37}, {"member": "cell 4, site 100, O 150 (In2Zn2)", "note": "Its form is of a sort that usually isn't the lowest at this charge.", "r²SCAN": 2.44, "LAK": 2.25, "HSE06": 2.57}, {"member": "cell 4, site 115, O 138 (InZn2)", "note": "Its form is of a sort that usually isn't the lowest at this charge.", "r²SCAN": 5.5, "LAK": 5.09, "HSE06": 5.81}, {"member": "cell 4, site 151, O 92 (In2GaZn)", "note": "Its form is of a sort that usually isn't the lowest at this charge.", "r²SCAN": 3.08, "LAK": 2.93, "HSE06": 3.19}, {"member": "cell 4, site 81, O 101 (In4Ga)", "note": "Its form is of a sort that usually isn't the lowest at this charge.", "r²SCAN": 1.94, "LAK": 1.91, "HSE06": 1.97}, {"member": "cell 5, site 123, O 123 (In3Ga)", "note": "Its form is of a sort that usually isn't the lowest at this charge.", "r²SCAN": 3.71, "LAK": 3.54, "HSE06": 3.84}, {"member": "cell 5, site 148, O 152 (In2Ga2)", "note": "Its form is of a sort that usually isn't the lowest at this charge.", "r²SCAN": 3.3, "LAK": 3.14, "HSE06": 3.43}, {"member": "cell 5, site 156, O 85 (In3)", "note": "Its form leaves a lasting rearrangement of the film. Its form is of a sort that usually isn't the lowest at this charge.", "r²SCAN": 4.58, "LAK": 4.1, "HSE06": 4.91}, {"member": "cell 5, site 76, O 141 (InZn3)", "note": "Its form is of a sort that usually isn't the lowest at this charge.", "r²SCAN": 1.81, "LAK": 1.71, "HSE06": 1.81}, {"member": "cell 6, site 120, O 106 (GaZn3)", "note": "Its form leaves a lasting rearrangement of the film. Its form is of a sort that usually isn't the lowest at this charge.", "r²SCAN": 3.2, "LAK": 3.11, "HSE06": 3.32}, {"note": "Its form is of a sort that usually isn't the lowest at this charge.", "r²SCAN": 2.67, "LAK": 2.51, "HSE06": 2.77}, {"note": "Its form leaves a lasting rearrangement of the film. Its form is of a sort that usually isn't the lowest at this charge.", "r²SCAN": 5.1, "LAK": 4.74, "HSE06": 5.34}, {"member": "cell 6, site 82, O 82 (InZn2)", "note": "Its form is of a sort that usually isn't the lowest at this charge.", "r²SCAN": 4.37, "LAK": 4.1, "HSE06": 4.46}, {"member": "cell 7, site 100, O 117 (InZn3)", "note": "Its form is of a sort that usually isn't the lowest at this charge.", "r²SCAN": 2.45, "LAK": 2.27, "HSE06": 2.61}, {"member": "cell 7, site 101, O 153 (InGaZn)", "note": "Its form leaves a lasting rearrangement of the film. Its form is of a sort that usually isn't the lowest at this charge.", "r²SCAN": 4.01, "LAK": 3.77, "HSE06": 4.18}, {"member": "cell 7, site 121, O 159 (InGaZn2)", "note": "Its form leaves a lasting rearrangement of the film. Its form is of a sort that usually isn't the lowest at this charge.", "r²SCAN": 2.88, "LAK": 2.72, "HSE06": 3.03}, {"member": "cell 7, site 139, O 90 (In2Zn)", "note": "Its form is of a sort that usually isn't the lowest at this charge.", "r²SCAN": 2.38, "LAK": 2.12, "HSE06": 2.62}], "agreement": {"margin": 0.02, "all methods": {"on_each_member's_sign": {"agree": 28, "disagree": 0}, "on_each_pair's_order": {"agree": 356, "disagree": 12, "too_close_to_tell": 10}}, "LAK against r²SCAN": {"on_each_member's_sign": {"agree": 28, "disagree": 0}, "on_each_pair's_order": {"agree": 364, "disagree": 5, "too_close_to_tell": 9}, "mean_difference": -0.192, "mean_absolute_difference_as_percent_of_the_mean_size": 6.0, "mean_absolute_difference_in_changes_between_members_as_percent_of_their_mean_size": 9.5}, "HSE06 against r²SCAN": {"on_each_member's_sign": {"agree": 28, "disagree": 0}, "on_each_pair's_order": {"agree": 364, "disagree": 5, "too_close_to_tell": 9}, "mean_difference": 0.152, "mean_absolute_difference_as_percent_of_the_mean_size": 4.8, "mean_absolute_difference_in_changes_between_members_as_percent_of_their_mean_size": 7.4}}}, {"quantity": "the size of ¹⁷O's C_Q at a hydroxyl's O at charge −1 (with two electrons trapped on metals), in MHz", "methods_and_checks": ["Plane-wave PAW DFT in VASP 6.6.1, with the potentials In_d, Ga_d_GW, Zn, O and H, at 450 eV, in a periodic amorphous cell of about 72 metal atoms, made self-consistent at the one k-point (¼, ¼, ¼). Each run begins with a rough one in PBEsol, which in a charged cell gives a BRMIX warning, as it starts from neutral atoms. Every run is a single point at a structure that r²SCAN relaxed in our DFT code, in a cell that a learned potential had quenched. A defect's structure is a minimum from a search about one site. It needn't be the lowest there, nor its charge the stable one. The cell has one defect for about 100 O, and a uniform background cancels any charge. Its O are matched to the perfect film's by the least movement, which also names any vacant site, and a distance from the defect is from the nearest of that site and its H. r²SCAN and LAK are meta-GGAs, and HSE06 is a screened hybrid. A quadrupole coupling, as NMR sees it, is C_Q = eQV_zz/h, where V_zz is the largest principal value in size of the electric field gradient at the nucleus, with the atoms at rest and no spin. η is that tensor's asymmetry, from 0 to 1, and near 1 the sign of C_Q means little. Q is 2.85783 for ²H, −25.58 for ¹⁷O, 772 for ¹¹⁵In, 107 for ⁷¹Ga and 122 for ⁶⁷Zn, in mb (Pyykkö, Mol. Phys. 116, 1328, 2018), the last good to 8%. The cores are frozen, so their polarisation is left out. The atoms described are any H, any hydroxyl's O, the nearest metal to any H on metal and, where electrons are trapped, the nearby metal or pair of metals whose spheres gain most s electrons in r²SCAN. Beside an H, those must also match the metals that hold the electrons in our DFT code. If that leaves no O or no metal, the most changed one is added, which is that within 4 Å whose 1s level the defect moves most, up or down. In, Ga and Zn count as bonded to O within 2.65, 2.35 and 2.5 Å, and to H within 2.45, 2.2 and 2.25, and H to O within 1.3. Against PySCF's r²SCAN with all electrons in 11 small molecules, the gradients at In, Ga and Zn were on average 10 to 12% too small with the usual potentials, and 2 to 4% with semicore ones, which free the next s and p shells. With either they were about 4% too small at O, and 3% too large at H. In four cells of amorphous InGaZnO₄, semicore potentials raised In's by 10%, Ga's by 9% and Zn's by 4%. No value here is corrected for that. In five defects' cells with the usual potentials, a cutoff of 600 eV or four k-points moved an element's in r²SCAN by under 1% on average. No larger cell was tried, and no second code has repeated a film. Against seven measured couplings of Zn, Ga and O in crystalline oxides and hydroxides, r²SCAN's median miss was 20%, which misses our bar of 15%, LAK's 20% and HSE06's 18%. r²SCAN's were 20 to 26% too small at three Ga, 43% at the one Zn, and up to 17% too large at three O. With semicore potentials, which we tried afterwards, its median miss was 18%. We found none at In or H, or in a film."], "members": [{"member": "cell 1, site 103, O 83 (InZn)", "note": "Its form leaves a lasting rearrangement of the film. Its form is of a sort that in HSE06 is almost never as stable as charge +1, except in Ga-rich films with no In.", "r²SCAN": 6.3, "LAK": 6.6, "HSE06": 6.35}, {"member": "cell 1, site 137, O 96 (In2Zn)", "note": "Its form leaves a lasting rearrangement of the film. Its form is of a sort that in HSE06 is almost never as stable as charge +1, except in Ga-rich films with no In.", "r²SCAN": 4.11, "LAK": 4.49, "HSE06": 4.05}, {"member": "cell 1, site 138, O 93 (InZn)", "note": "Its form is shallow in r²SCAN, and may ionise in a larger cell. Its form is of a sort that in HSE06 is almost never as stable as charge +1, except in Ga-rich films with no In. Its form relaxes to another structure in HSE06.", "r²SCAN": 5.39, "LAK": 5.71, "HSE06": 5.45}, {"member": "cell 1, site 149, O 90 (InZn)", "note": "Its form is shallow in r²SCAN, and may ionise in a larger cell. Its form leaves a lasting rearrangement of the film. Its form is of a sort that in HSE06 is almost never as stable as charge +1, except in Ga-rich films with no In.", "r²SCAN": 6.07, "LAK": 5.96}, {"note": "Its form is shallow in r²SCAN, and may ionise in a larger cell. Its form leaves a lasting rearrangement of the film. Its form lies over another that a wider search found at its site. Its form is of a sort that in HSE06 is almost never as stable as charge +1, except in Ga-rich films with no In.", "r²SCAN": 3.84, "LAK": 3.85, "HSE06": 4.07}, {"note": "Its form is shallow in r²SCAN, and may ionise in a larger cell. Its form leaves a lasting rearrangement of the film. Its form is of a sort that in HSE06 is almost never as stable as charge +1, except in Ga-rich films with no In.", "r²SCAN": 6.84, "LAK": 6.67}, {"member": "cell 2, site 112, O 72 (In2Zn2)", "note": "Its form is shallow in r²SCAN, and may ionise in a larger cell. Its form leaves a lasting rearrangement of the film. Its form is of a sort that in HSE06 is almost never as stable as charge +1, except in Ga-rich films with no In.", "r²SCAN": 4.01, "LAK": 4.32, "HSE06": 4.06}, {"note": "Its form is shallow in r²SCAN, and may ionise in a larger cell. Its form lies over another that a wider search found at its site. Its form is of a sort that in HSE06 is almost never as stable as charge +1, except in Ga-rich films with no In."}, {"member": "cell 2, site 145, O 72 (In2Zn)", "note": "Its form leaves a lasting rearrangement of the film. Its form is of a sort that in HSE06 is almost never as stable as charge +1, except in Ga-rich films with no In.", "r²SCAN": 5.44, "LAK": 5.78, "HSE06": 5.44}, {"member": "cell 3, site 131, O 90 (Zn3)", "note": "Its form is shallow in r²SCAN, and may ionise in a larger cell. Its form leaves a lasting rearrangement of the film. Its form is of a sort that in HSE06 is almost never as stable as charge +1, except in Ga-rich films with no In.", "r²SCAN": 5.29, "LAK": 5.68, "HSE06": 5.37}, {"member": "cell 3, site 73, O 127 (In2Zn)", "note": "Its form leaves a lasting rearrangement of the film. Its form is of a sort that in HSE06 is almost never as stable as charge +1, except in Ga-rich films with no In.", "r²SCAN": 4.67, "LAK": 5.02, "HSE06": 4.67}, {"member": "cell 3, site 79, O 146 (InZn)", "note": "Its form is shallow in r²SCAN, and may ionise in a larger cell. Its form lies over another that a wider search found at its site. Its form is of a sort that in HSE06 is almost never as stable as charge +1, except in Ga-rich films with no In.", "r²SCAN": 6.66, "LAK": 7.01, "HSE06": 6.71}, {"member": "cell 3, site 97, O 80 (InZn2)", "note": "Its form leaves a lasting rearrangement of the film. Its form is of a sort that in HSE06 is almost never as stable as charge +1, except in Ga-rich films with no In.", "r²SCAN": 6.01, "LAK": 6.04, "HSE06": 6.1}, {"member": "cell 4, site 100, O 150 (In2Zn)", "note": "Its form is shallow in r²SCAN, and may ionise in a larger cell. Its form leaves a lasting rearrangement of the film. Its form lies over another that a wider search found at its site. Its form is of a sort that in HSE06 is almost never as stable as charge +1, except in Ga-rich films with no In.", "r²SCAN": 6.31, "LAK": 6.75, "HSE06": 6.27}, {"member": "cell 4, site 115, O 111 (InZn2)", "note": "Its form is shallow in r²SCAN, and may ionise in a larger cell. Its form leaves a lasting rearrangement of the film. Its form is of a sort that in HSE06 is almost never as stable as charge +1, except in Ga-rich films with no In. Its form relaxes to another structure in HSE06.", "r²SCAN": 4.22, "LAK": 4.59, "HSE06": 4.26}, {"member": "cell 4, site 151, O 131 (InGaZn)", "note": "Its form is shallow in r²SCAN, and may ionise in a larger cell. Its form lies over another that a wider search found at its site. Its form is of a sort that in HSE06 is almost never as stable as charge +1, except in Ga-rich films with no In.", "r²SCAN": 6.18, "HSE06": 6.25}, {"member": "cell 4, site 151, from a search of the whole cell, O 131 (InGaZn)", "note": "Its form is shallow in r²SCAN, and may ionise in a larger cell. Its form leaves a lasting rearrangement of the film. Its form is of a sort that in HSE06 is almost never as stable as charge +1, except in Ga-rich films with no In.", "r²SCAN": 6.58, "LAK": 6.92, "HSE06": 6.59}, {"member": "cell 4, site 81, O 81 (InZn)", "note": "Its form is shallow in r²SCAN, and may ionise in a larger cell. Its form is of a sort that in HSE06 is almost never as stable as charge +1, except in Ga-rich films with no In.", "r²SCAN": 2.79, "LAK": 3.11, "HSE06": 2.8}, {"member": "cell 5, site 123, O 100 (Zn2)", "note": "Its form is shallow in r²SCAN, and may ionise in a larger cell. Its form leaves a lasting rearrangement of the film. Its form lies over another that a wider search found at its site. Its form is of a sort that in HSE06 is almost never as stable as charge +1, except in Ga-rich films with no In.", "r²SCAN": 5.5, "LAK": 5.64, "HSE06": 5.66}, {"member": "cell 5, site 148, O 153 (InGaZn)", "note": "Its form is shallow in r²SCAN, and may ionise in a larger cell. Its form leaves a lasting rearrangement of the film. Its form is of a sort that in HSE06 is almost never as stable as charge +1, except in Ga-rich films with no In.", "r²SCAN": 6.32, "LAK": 6.61, "HSE06": 6.3}, {"member": "cell 5, site 156, O 99 (In2Zn)", "note": "Its form is shallow in r²SCAN, and may ionise in a larger cell. Its form lies over another that a wider search found at its site. Its form is of a sort that in HSE06 is almost never as stable as charge +1, except in Ga-rich films with no In.", "r²SCAN": 3.5, "LAK": 3.6, "HSE06": 3.53}, {"member": "cell 5, site 156, from a search of the whole cell, O 118 (In2Zn)", "note": "Its form is shallow in r²SCAN, and may ionise in a larger cell. Its form lies over another that a wider search found at its site. Its form is of a sort that in HSE06 is almost never as stable as charge +1, except in Ga-rich films with no In. Its form relaxes to another structure in HSE06.", "r²SCAN": 5.4, "LAK": 5.85, "HSE06": 5.42}, {"member": "cell 5, site 76, O 96 (InZn2)", "note": "Its form is shallow in r²SCAN, and may ionise in a larger cell. Its form leaves a lasting rearrangement of the film. Its form is of a sort that in HSE06 is almost never as stable as charge +1, except in Ga-rich films with no In.", "r²SCAN": 5.65, "LAK": 5.96, "HSE06": 5.76}, {"member": "cell 6, site 120, O 148 (InZn)", "note": "Its form is shallow in r²SCAN, and may ionise in a larger cell. Its form is of a sort that in HSE06 is almost never as stable as charge +1, except in Ga-rich films with no In.", "r²SCAN": 6.43, "LAK": 6.7, "HSE06": 6.6}, {"member": "cell 6, site 130, O 160 (Zn2)", "note": "Its form is shallow in r²SCAN, and may ionise in a larger cell. Its form is of a sort that in HSE06 is almost never as stable as charge +1, except in Ga-rich films with no In.", "r²SCAN": 6.39, "LAK": 6.73, "HSE06": 6.38}, {"note": "Its form is shallow in r²SCAN, and may ionise in a larger cell. Its form leaves a lasting rearrangement of the film. Its form is of a sort that in HSE06 is almost never as stable as charge +1, except in Ga-rich films with no In.", "r²SCAN": 3.75, "LAK": 4.05, "HSE06": 3.75}, {"member": "cell 6, site 82, O 82 (InZn2)", "note": "Its form is shallow in r²SCAN, and may ionise in a larger cell. Its form is of a sort that in HSE06 is almost never as stable as charge +1, except in Ga-rich films with no In.", "r²SCAN": 6.28, "LAK": 6.61, "HSE06": 6.35}, {"note": "Its form is shallow in r²SCAN, and may ionise in a larger cell. Its form leaves a lasting rearrangement of the film. Its form is of a sort that in HSE06 is almost never as stable as charge +1, except in Ga-rich films with no In.", "r²SCAN": 5.51, "LAK": 5.85, "HSE06": 5.6}, {"member": "cell 7, site 101, O 153 (InGaZn)", "note": "Its form is shallow in r²SCAN, and may ionise in a larger cell. Its form leaves a lasting rearrangement of the film. Its form is of a sort that in HSE06 is almost never as stable as charge +1, except in Ga-rich films with no In.", "r²SCAN": 5.04, "LAK": 5.4, "HSE06": 5.12}, {"member": "cell 7, site 121, O 137 (InZn)", "note": "Its form is shallow in r²SCAN, and may ionise in a larger cell. Its form is of a sort that in HSE06 is almost never as stable as charge +1, except in Ga-rich films with no In.", "r²SCAN": 6.86, "LAK": 6.68}, {"member": "cell 7, site 139, O 90 (In3)", "note": "Its form is shallow in r²SCAN, and may ionise in a larger cell. Its form lies over another that a wider search found at its site. Its form is of a sort that in HSE06 is almost never as stable as charge +1, except in Ga-rich films with no In.", "r²SCAN": 5.51, "LAK": 5.83, "HSE06": 5.56}]}, {"quantity": "the size of ⁶⁷Zn's C_Q at the most changed metal within 4 Å at charge +1, in MHz", "methods_and_checks": ["Plane-wave PAW DFT in VASP 6.6.1, with the potentials In_d, Ga_d_GW, Zn, O and H, at 450 eV, in a periodic amorphous cell of about 72 metal atoms, made self-consistent at the one k-point (¼, ¼, ¼). Each run begins with a rough one in PBEsol, which in a charged cell gives a BRMIX warning, as it starts from neutral atoms. Every run is a single point at a structure that r²SCAN relaxed in our DFT code, in a cell that a learned potential had quenched. A defect's structure is a minimum from a search about one site. It needn't be the lowest there, nor its charge the stable one. The cell has one defect for about 100 O, and a uniform background cancels any charge. Its O are matched to the perfect film's by the least movement, which also names any vacant site, and a distance from the defect is from the nearest of that site and its H. r²SCAN and LAK are meta-GGAs, and HSE06 is a screened hybrid. A quadrupole coupling, as NMR sees it, is C_Q = eQV_zz/h, where V_zz is the largest principal value in size of the electric field gradient at the nucleus, with the atoms at rest and no spin. η is that tensor's asymmetry, from 0 to 1, and near 1 the sign of C_Q means little. Q is 2.85783 for ²H, −25.58 for ¹⁷O, 772 for ¹¹⁵In, 107 for ⁷¹Ga and 122 for ⁶⁷Zn, in mb (Pyykkö, Mol. Phys. 116, 1328, 2018), the last good to 8%. The cores are frozen, so their polarisation is left out. The atoms described are any H, any hydroxyl's O, the nearest metal to any H on metal and, where electrons are trapped, the nearby metal or pair of metals whose spheres gain most s electrons in r²SCAN. Beside an H, those must also match the metals that hold the electrons in our DFT code. If that leaves no O or no metal, the most changed one is added, which is that within 4 Å whose 1s level the defect moves most, up or down. In, Ga and Zn count as bonded to O within 2.65, 2.35 and 2.5 Å, and to H within 2.45, 2.2 and 2.25, and H to O within 1.3. Against PySCF's r²SCAN with all electrons in 11 small molecules, the gradients at In, Ga and Zn were on average 10 to 12% too small with the usual potentials, and 2 to 4% with semicore ones, which free the next s and p shells. With either they were about 4% too small at O, and 3% too large at H. In four cells of amorphous InGaZnO₄, semicore potentials raised In's by 10%, Ga's by 9% and Zn's by 4%. No value here is corrected for that. In five defects' cells with the usual potentials, a cutoff of 600 eV or four k-points moved an element's in r²SCAN by under 1% on average. No larger cell was tried, and no second code has repeated a film. Against seven measured couplings of Zn, Ga and O in crystalline oxides and hydroxides, r²SCAN's median miss was 20%, which misses our bar of 15%, LAK's 20% and HSE06's 18%. r²SCAN's were 20 to 26% too small at three Ga, 43% at the one Zn, and up to 17% too large at three O. With semicore potentials, which we tried afterwards, its median miss was 18%. We found none at In or H, or in a film."], "members": [{"member": "cell 1, site 103, Zn 46 (4 O)", "note": "Its form leaves a lasting rearrangement of the film.", "r²SCAN": 25.4, "LAK": 25.9, "HSE06": 25.9}, {"member": "cell 1, site 137, Zn 70 (4 O)", "r²SCAN": 28.2, "LAK": 28.5, "HSE06": 28.5}, {"member": "cell 1, site 138, Zn 38 (4 O)", "r²SCAN": 31.0, "LAK": 31.7, "HSE06": 31.7}, {"r²SCAN": 16.7, "LAK": 17.0, "HSE06": 16.8}, {"member": "cell 2, site 112, Zn 63 (4 O)", "r²SCAN": 13.0, "LAK": 13.5, "HSE06": 13.6}, {"member": "cell 3, site 131, Zn 44 (4 O)", "r²SCAN": 23.5, "LAK": 24.1, "HSE06": 24.0}, {"member": "cell 3, site 97, Zn 55 (4 O)", "r²SCAN": 15.2, "LAK": 15.5, "HSE06": 15.8}, {"member": "cell 4, site 100, Zn 58 (4 O)", "r²SCAN": 23.1, "LAK": 23.8, "HSE06": 23.6}, {"member": "cell 5, site 148, from a later search, Zn 70 (4 O)", "r²SCAN": 10.3, "LAK": 10.5, "HSE06": 10.7}, {"member": "cell 5, site 156, Zn 43 (4 O)", "note": "Its form leaves a lasting rearrangement of the film.", "r²SCAN": 22.5, "LAK": 22.9, "HSE06": 22.9}, {"member": "cell 5, site 76, Zn 38 (4 O)", "r²SCAN": 34.2, "LAK": 34.9, "HSE06": 34.6}, {"member": "cell 6, site 130, Zn 39 (5 O)", "r²SCAN": 16.1, "LAK": 16.6, "HSE06": 16.6}, {"member": "cell 6, site 82, Zn 55 (4 O)", "note": "Its form leaves a lasting rearrangement of the film.", "r²SCAN": 20.0, "LAK": 20.3, "HSE06": 20.6}, {"member": "cell 7, site 100, Zn 59 (4 O)", "r²SCAN": 28.7, "LAK": 29.4, "HSE06": 29.2}, {"member": "cell 7, site 101, Zn 71 (4 O)", "note": "Its form relaxes to another structure in HSE06.", "r²SCAN": 30.8, "LAK": 31.4, "HSE06": 31.0}, {"member": "cell 7, site 121, Zn 56 (4 O)", "r²SCAN": 22.4, "LAK": 22.8, "HSE06": 22.8}, {"member": "cell 7, site 139, from a later search, Zn 41 (5 O)", "r²SCAN": 30.6, "LAK": 31.3, "HSE06": 30.8}], "agreement": {"margin": 0.2, "all methods": {"on_each_member's_sign": {"agree": 17, "disagree": 0}, "on_each_pair's_order": {"agree": 132, "disagree": 0, "too_close_to_tell": 4}}, "LAK against r²SCAN": {"on_each_member's_sign": {"agree": 17, "disagree": 0}, "on_each_pair's_order": {"disagree": 0, "too_close_to_tell": 3}, "mean_difference": 0.494, "mean_absolute_difference_as_percent_of_the_mean_size": 2.1, "mean_absolute_difference_in_changes_between_members_as_percent_of_their_mean_size": 2.5}, "HSE06 against r²SCAN": {"on_each_member's_sign": {"agree": 17, "disagree": 0}, "on_each_pair's_order": {"agree": 132, "disagree": 0, "too_close_to_tell": 4}, "mean_difference": 0.435, "mean_absolute_difference_as_percent_of_the_mean_size": 1.9, "mean_absolute_difference_in_changes_between_members_as_percent_of_their_mean_size": 2.2}}}, {"quantity": "the size of ⁶⁷Zn's C_Q at the nearest metal to an H on metal at charge −1, in MHz", "methods_and_checks": ["Plane-wave PAW DFT in VASP 6.6.1, with the potentials In_d, Ga_d_GW, Zn, O and H, at 450 eV, in a periodic amorphous cell of about 72 metal atoms, made self-consistent at the one k-point (¼, ¼, ¼). Each run begins with a rough one in PBEsol, which in a charged cell gives a BRMIX warning, as it starts from neutral atoms. Every run is a single point at a structure that r²SCAN relaxed in our DFT code, in a cell that a learned potential had quenched. A defect's structure is a minimum from a search about one site. It needn't be the lowest there, nor its charge the stable one. The cell has one defect for about 100 O, and a uniform background cancels any charge. Its O are matched to the perfect film's by the least movement, which also names any vacant site, and a distance from the defect is from the nearest of that site and its H. r²SCAN and LAK are meta-GGAs, and HSE06 is a screened hybrid. A quadrupole coupling, as NMR sees it, is C_Q = eQV_zz/h, where V_zz is the largest principal value in size of the electric field gradient at the nucleus, with the atoms at rest and no spin. η is that tensor's asymmetry, from 0 to 1, and near 1 the sign of C_Q means little. Q is 2.85783 for ²H, −25.58 for ¹⁷O, 772 for ¹¹⁵In, 107 for ⁷¹Ga and 122 for ⁶⁷Zn, in mb (Pyykkö, Mol. Phys. 116, 1328, 2018), the last good to 8%. The cores are frozen, so their polarisation is left out. The atoms described are any H, any hydroxyl's O, the nearest metal to any H on metal and, where electrons are trapped, the nearby metal or pair of metals whose spheres gain most s electrons in r²SCAN. Beside an H, those must also match the metals that hold the electrons in our DFT code. If that leaves no O or no metal, the most changed one is added, which is that within 4 Å whose 1s level the defect moves most, up or down. In, Ga and Zn count as bonded to O within 2.65, 2.35 and 2.5 Å, and to H within 2.45, 2.2 and 2.25, and H to O within 1.3. Against PySCF's r²SCAN with all electrons in 11 small molecules, the gradients at In, Ga and Zn were on average 10 to 12% too small with the usual potentials, and 2 to 4% with semicore ones, which free the next s and p shells. With either they were about 4% too small at O, and 3% too large at H. In four cells of amorphous InGaZnO₄, semicore potentials raised In's by 10%, Ga's by 9% and Zn's by 4%. No value here is corrected for that. In five defects' cells with the usual potentials, a cutoff of 600 eV or four k-points moved an element's in r²SCAN by under 1% on average. No larger cell was tried, and no second code has repeated a film. Against seven measured couplings of Zn, Ga and O in crystalline oxides and hydroxides, r²SCAN's median miss was 20%, which misses our bar of 15%, LAK's 20% and HSE06's 18%. r²SCAN's were 20 to 26% too small at three Ga, 43% at the one Zn, and up to 17% too large at three O. With semicore potentials, which we tried afterwards, its median miss was 18%. We found none at In or H, or in a film."], "members": [{"member": "cell 1, site 103, Zn 49 (3 O and 1 H)", "note": "Its form is of a sort that usually isn't the lowest at this charge.", "r²SCAN": 19.2, "LAK": 19.6, "HSE06": 19.6}, {"note": "Its form leaves a lasting rearrangement of the film. Its form is of a sort that usually isn't the lowest at this charge.", "r²SCAN": 29.4, "LAK": 29.9, "HSE06": 30.2}, {"member": "cell 2, site 112, Zn 69 (4 O and 1 H)", "note": "Its form leaves a lasting rearrangement of the film. Its form is of a sort that usually isn't the lowest at this charge.", "r²SCAN": 13.7, "LAK": 14.3, "HSE06": 14.5}, {"note": "Its form is of a sort that usually isn't the lowest at this charge.", "r²SCAN": 18.0, "LAK": 18.1, "HSE06": 18.7}, {"member": "cell 3, site 131, Zn 69 (3 O and 1 H)", "note": "Its form is of a sort that usually isn't the lowest at this charge.", "r²SCAN": 28.5, "LAK": 29.3, "HSE06": 29.3}, {"member": "cell 3, site 73, Zn 67 (3 O and 1 H)", "note": "Its form is of a sort that usually isn't the lowest at this charge.", "r²SCAN": 18.5, "LAK": 19.0, "HSE06": 19.1}, {"member": "cell 3, site 79, Zn 62 (3 O and 1 H)", "note": "Its form is of a sort that usually isn't the lowest at this charge.", "r²SCAN": 9.2, "LAK": 9.2, "HSE06": 9.4}, {"member": "cell 4, site 115, Zn 67 (3 O and 1 H)", "note": "Its form is of a sort that usually isn't the lowest at this charge.", "r²SCAN": 29.3, "LAK": 29.7, "HSE06": 30.1}, {"member": "cell 4, site 151, Zn 50 (4 O and 1 H)", "note": "Its form is of a sort that usually isn't the lowest at this charge.", "r²SCAN": 14.2, "LAK": 14.2, "HSE06": 14.6}, {"member": "cell 5, site 123, Zn 69 (3 O and 1 H)", "note": "Its form is of a sort that usually isn't the lowest at this charge.", "r²SCAN": 15.8, "LAK": 16.2, "HSE06": 16.6}, {"member": "cell 5, site 156, Zn 71 (4 O and 1 H)", "note": "Its form leaves a lasting rearrangement of the film. Its form is of a sort that usually isn't the lowest at this charge.", "r²SCAN": 21.9, "LAK": 22.5, "HSE06": 22.5}, {"member": "cell 5, site 76, Zn 67 (4 O and 1 H)", "note": "Its form is of a sort that usually isn't the lowest at this charge.", "r²SCAN": 17.8, "LAK": 18.4, "HSE06": 18.3}, {"member": "cell 6, site 120, Zn 46 (3 O and 1 H)", "note": "Its form leaves a lasting rearrangement of the film. Its form is of a sort that usually isn't the lowest at this charge.", "r²SCAN": 23.4, "LAK": 23.9, "HSE06": 24.9}, {"member": "cell 6, site 130, Zn 56 (3 O and 1 H)", "note": "Its form is of a sort that usually isn't the lowest at this charge.", "r²SCAN": 9.4, "LAK": 9.9, "HSE06": 9.6}, {"member": "cell 6, site 82, Zn 54 (3 O and 1 H)", "note": "Its form is of a sort that usually isn't the lowest at this charge.", "r²SCAN": 13.1, "LAK": 13.0, "HSE06": 13.3}, {"member": "cell 7, site 100, Zn 48 (3 O and 1 H)", "note": "Its form is of a sort that usually isn't the lowest at this charge.", "r²SCAN": 25.9, "LAK": 26.4, "HSE06": 26.2}, {"member": "cell 7, site 101, Zn 49 (3 O and 1 H)", "note": "Its form leaves a lasting rearrangement of the film. Its form is of a sort that usually isn't the lowest at this charge.", "r²SCAN": 23.2, "LAK": 23.6, "HSE06": 24.5}, {"member": "cell 7, site 121, Zn 66 (3 O and 1 H)", "note": "Its form leaves a lasting rearrangement of the film. Its form is of a sort that usually isn't the lowest at this charge.", "r²SCAN": 25.9, "LAK": 26.5, "HSE06": 26.8}], "agreement": {"margin": 0.2, "all methods": {"on_each_member's_sign": {"agree": 18, "disagree": 0}, "on_each_pair's_order": {"agree": 147, "disagree": 1, "too_close_to_tell": 5}}, "LAK against r²SCAN": {"on_each_member's_sign": {"agree": 18, "disagree": 0}, "on_each_pair's_order": {"agree": 147, "disagree": 0, "too_close_to_tell": 6}, "mean_difference": 0.406, "mean_absolute_difference_as_percent_of_the_mean_size": 2.1, "mean_absolute_difference_in_changes_between_members_as_percent_of_their_mean_size": 3.5}, "HSE06 against r²SCAN": {"on_each_member's_sign": {"agree": 18, "disagree": 0}, "on_each_pair's_order": {"agree": 147, "disagree": 0, "too_close_to_tell": 6}, "mean_difference": 0.656, "mean_absolute_difference_as_percent_of_the_mean_size": 3.3, "mean_absolute_difference_in_changes_between_members_as_percent_of_their_mean_size": 5.3}}}, {"quantity": "the size of ¹¹⁵In's C_Q at the nearest metal to an H on metal at charge −1, in MHz", "methods_and_checks": ["Plane-wave PAW DFT in VASP 6.6.1, with the potentials In_d, Ga_d_GW, Zn, O and H, at 450 eV, in a periodic amorphous cell of about 72 metal atoms, made self-consistent at the one k-point (¼, ¼, ¼). Each run begins with a rough one in PBEsol, which in a charged cell gives a BRMIX warning, as it starts from neutral atoms. Every run is a single point at a structure that r²SCAN relaxed in our DFT code, in a cell that a learned potential had quenched. A defect's structure is a minimum from a search about one site. It needn't be the lowest there, nor its charge the stable one. The cell has one defect for about 100 O, and a uniform background cancels any charge. Its O are matched to the perfect film's by the least movement, which also names any vacant site, and a distance from the defect is from the nearest of that site and its H. r²SCAN and LAK are meta-GGAs, and HSE06 is a screened hybrid. A quadrupole coupling, as NMR sees it, is C_Q = eQV_zz/h, where V_zz is the largest principal value in size of the electric field gradient at the nucleus, with the atoms at rest and no spin. η is that tensor's asymmetry, from 0 to 1, and near 1 the sign of C_Q means little. Q is 2.85783 for ²H, −25.58 for ¹⁷O, 772 for ¹¹⁵In, 107 for ⁷¹Ga and 122 for ⁶⁷Zn, in mb (Pyykkö, Mol. Phys. 116, 1328, 2018), the last good to 8%. The cores are frozen, so their polarisation is left out. The atoms described are any H, any hydroxyl's O, the nearest metal to any H on metal and, where electrons are trapped, the nearby metal or pair of metals whose spheres gain most s electrons in r²SCAN. Beside an H, those must also match the metals that hold the electrons in our DFT code. If that leaves no O or no metal, the most changed one is added, which is that within 4 Å whose 1s level the defect moves most, up or down. In, Ga and Zn count as bonded to O within 2.65, 2.35 and 2.5 Å, and to H within 2.45, 2.2 and 2.25, and H to O within 1.3. Against PySCF's r²SCAN with all electrons in 11 small molecules, the gradients at In, Ga and Zn were on average 10 to 12% too small with the usual potentials, and 2 to 4% with semicore ones, which free the next s and p shells. With either they were about 4% too small at O, and 3% too large at H. In four cells of amorphous InGaZnO₄, semicore potentials raised In's by 10%, Ga's by 9% and Zn's by 4%. No value here is corrected for that. In five defects' cells with the usual potentials, a cutoff of 600 eV or four k-points moved an element's in r²SCAN by under 1% on average. No larger cell was tried, and no second code has repeated a film. Against seven measured couplings of Zn, Ga and O in crystalline oxides and hydroxides, r²SCAN's median miss was 20%, which misses our bar of 15%, LAK's 20% and HSE06's 18%. r²SCAN's were 20 to 26% too small at three Ga, 43% at the one Zn, and up to 17% too large at three O. With semicore potentials, which we tried afterwards, its median miss was 18%. We found none at In or H, or in a film."], "members": [{"member": "cell 1, site 137, In 27 (5 O and 1 H)", "note": "Its form is of a sort that usually isn't the lowest at this charge.", "r²SCAN": 239.0, "LAK": 236.0, "HSE06": 248.0}, {"member": "cell 1, site 149, In 25 (5 O and 1 H)", "note": "Its form is of a sort that usually isn't the lowest at this charge.", "r²SCAN": 250.0, "LAK": 252.0, "HSE06": 261.0}, {"member": "cell 2, site 145, In 3 (5 O and 1 H)", "note": "Its form leaves a lasting rearrangement of the film. Its form is of a sort that usually isn't the lowest at this charge.", "r²SCAN": 173.0, "LAK": 170.0, "HSE06": 181.0}, {"member": "cell 3, site 97, In 11 (5 O and 1 H)", "note": "Its form is of a sort that usually isn't the lowest at this charge.", "r²SCAN": 165.0, "LAK": 165.0, "HSE06": 172.0}, {"member": "cell 4, site 100, In 28 (4 O and 1 H)", "note": "Its form is of a sort that usually isn't the lowest at this charge.", "r²SCAN": 181.0, "LAK": 177.0, "HSE06": 190.0}, {"member": "cell 4, site 81, In 12 (5 O and 1 H)", "note": "Its form is of a sort that usually isn't the lowest at this charge.", "r²SCAN": 189.0, "LAK": 190.0, "HSE06": 200.0}, {"member": "cell 5, site 148, In 26 (5 O and 1 H)", "note": "Its form is of a sort that usually isn't the lowest at this charge.", "r²SCAN": 218.0, "LAK": 221.0, "HSE06": 229.0}, {"note": "Its form leaves a lasting rearrangement of the film. Its form is of a sort that usually isn't the lowest at this charge.", "r²SCAN": 229.0, "LAK": 231.0, "HSE06": 239.0}, {"member": "cell 7, site 139, In 25 (5 O and 1 H)", "note": "Its form is of a sort that usually isn't the lowest at this charge.", "r²SCAN": 203.0, "LAK": 204.0, "HSE06": 214.0}], "agreement": {"margin": 2.0, "all methods": {"on_each_member's_sign": {"agree": 9, "disagree": 0}, "on_each_pair's_order": {"agree": 36, "disagree": 0}}, "LAK against r²SCAN": {"on_each_member's_sign": {"agree": 9, "disagree": 0}, "on_each_pair's_order": {"agree": 36, "disagree": 0}, "mean_difference": -0.111, "mean_absolute_difference_as_percent_of_the_mean_size": 1.0, "mean_absolute_difference_in_changes_between_members_as_percent_of_their_mean_size": 8.1}, "HSE06 against r²SCAN": {"on_each_member's_sign": {"agree": 9, "disagree": 0}, "on_each_pair's_order": {"agree": 36, "disagree": 0}, "mean_difference": 9.67, "mean_absolute_difference_as_percent_of_the_mean_size": 4.7, "mean_absolute_difference_in_changes_between_members_as_percent_of_their_mean_size": 4.7}}}, {"quantity": "the size of ⁶⁷Zn's C_Q at a metal with a share of the trapped electrons at charge −1 (with two electrons trapped on metals), in MHz", "methods_and_checks": ["Plane-wave PAW DFT in VASP 6.6.1, with the potentials In_d, Ga_d_GW, Zn, O and H, at 450 eV, in a periodic amorphous cell of about 72 metal atoms, made self-consistent at the one k-point (¼, ¼, ¼). Each run begins with a rough one in PBEsol, which in a charged cell gives a BRMIX warning, as it starts from neutral atoms. Every run is a single point at a structure that r²SCAN relaxed in our DFT code, in a cell that a learned potential had quenched. A defect's structure is a minimum from a search about one site. It needn't be the lowest there, nor its charge the stable one. The cell has one defect for about 100 O, and a uniform background cancels any charge. Its O are matched to the perfect film's by the least movement, which also names any vacant site, and a distance from the defect is from the nearest of that site and its H. r²SCAN and LAK are meta-GGAs, and HSE06 is a screened hybrid. A quadrupole coupling, as NMR sees it, is C_Q = eQV_zz/h, where V_zz is the largest principal value in size of the electric field gradient at the nucleus, with the atoms at rest and no spin. η is that tensor's asymmetry, from 0 to 1, and near 1 the sign of C_Q means little. Q is 2.85783 for ²H, −25.58 for ¹⁷O, 772 for ¹¹⁵In, 107 for ⁷¹Ga and 122 for ⁶⁷Zn, in mb (Pyykkö, Mol. Phys. 116, 1328, 2018), the last good to 8%. The cores are frozen, so their polarisation is left out. The atoms described are any H, any hydroxyl's O, the nearest metal to any H on metal and, where electrons are trapped, the nearby metal or pair of metals whose spheres gain most s electrons in r²SCAN. Beside an H, those must also match the metals that hold the electrons in our DFT code. If that leaves no O or no metal, the most changed one is added, which is that within 4 Å whose 1s level the defect moves most, up or down. In, Ga and Zn count as bonded to O within 2.65, 2.35 and 2.5 Å, and to H within 2.45, 2.2 and 2.25, and H to O within 1.3. Against PySCF's r²SCAN with all electrons in 11 small molecules, the gradients at In, Ga and Zn were on average 10 to 12% too small with the usual potentials, and 2 to 4% with semicore ones, which free the next s and p shells. With either they were about 4% too small at O, and 3% too large at H. In four cells of amorphous InGaZnO₄, semicore potentials raised In's by 10%, Ga's by 9% and Zn's by 4%. No value here is corrected for that. In five defects' cells with the usual potentials, a cutoff of 600 eV or four k-points moved an element's in r²SCAN by under 1% on average. No larger cell was tried, and no second code has repeated a film. Against seven measured couplings of Zn, Ga and O in crystalline oxides and hydroxides, r²SCAN's median miss was 20%, which misses our bar of 15%, LAK's 20% and HSE06's 18%. r²SCAN's were 20 to 26% too small at three Ga, 43% at the one Zn, and up to 17% too large at three O. With semicore potentials, which we tried afterwards, its median miss was 18%. We found none at In or H, or in a film."], "members": [{"member": "cell 1, site 137, Zn 65 (3 O)", "note": "Its form leaves a lasting rearrangement of the film. Its form is of a sort that in HSE06 is almost never as stable as charge +1, except in Ga-rich films with no In.", "r²SCAN": 16.2, "LAK": 16.8, "HSE06": 16.9}, {"member": "cell 1, site 138, Zn 53 (3 O)", "note": "Its form is shallow in r²SCAN, and may ionise in a larger cell. Its form is of a sort that in HSE06 is almost never as stable as charge +1, except in Ga-rich films with no In. Its form relaxes to another structure in HSE06.", "r²SCAN": 12.7, "LAK": 13.4, "HSE06": 13.5}, {"note": "Its form is shallow in r²SCAN, and may ionise in a larger cell. Its form leaves a lasting rearrangement of the film. Its form is of a sort that in HSE06 is almost never as stable as charge +1, except in Ga-rich films with no In.", "r²SCAN": 19.9, "LAK": 21.0}, {"note": "Its form is shallow in r²SCAN, and may ionise in a larger cell. Its form leaves a lasting rearrangement of the film. Its form is of a sort that in HSE06 is almost never as stable as charge +1, except in Ga-rich films with no In.", "r²SCAN": 19.3, "LAK": 20.4}, {"member": "cell 3, site 131, Zn 61 (3 O)", "note": "Its form is shallow in r²SCAN, and may ionise in a larger cell. Its form leaves a lasting rearrangement of the film. Its form is of a sort that in HSE06 is almost never as stable as charge +1, except in Ga-rich films with no In.", "r²SCAN": 11.1, "LAK": 11.3, "HSE06": 11.5}, {"member": "cell 3, site 131, Zn 62 (3 O)", "note": "Its form is shallow in r²SCAN, and may ionise in a larger cell. Its form leaves a lasting rearrangement of the film. Its form is of a sort that in HSE06 is almost never as stable as charge +1, except in Ga-rich films with no In.", "r²SCAN": 23.0, "LAK": 23.7, "HSE06": 24.2}, {"member": "cell 3, site 79, Zn 53 (3 O)", "note": "Its form is shallow in r²SCAN, and may ionise in a larger cell. Its form lies over another that a wider search found at its site. Its form is of a sort that in HSE06 is almost never as stable as charge +1, except in Ga-rich films with no In.", "r²SCAN": 16.6, "LAK": 17.0, "HSE06": 17.4}, {"member": "cell 4, site 115, Zn 69 (3 O)", "note": "Its form is shallow in r²SCAN, and may ionise in a larger cell. Its form leaves a lasting rearrangement of the film. Its form is of a sort that in HSE06 is almost never as stable as charge +1, except in Ga-rich films with no In. Its form relaxes to another structure in HSE06.", "r²SCAN": 20.8, "LAK": 20.5, "HSE06": 21.0}, {"member": "cell 4, site 81, Zn 45 (3 O)", "note": "Its form is shallow in r²SCAN, and may ionise in a larger cell. Its form is of a sort that in HSE06 is almost never as stable as charge +1, except in Ga-rich films with no In.", "r²SCAN": 10.1, "LAK": 10.1, "HSE06": 10.4}, {"member": "cell 6, site 130, Zn 39 (3 O)", "note": "Its form is shallow in r²SCAN, and may ionise in a larger cell. Its form is of a sort that in HSE06 is almost never as stable as charge +1, except in Ga-rich films with no In.", "r²SCAN": 16.5, "LAK": 17.1, "HSE06": 17.2}, {"member": "cell 7, site 100, Zn 47 (3 O)", "note": "Its form is shallow in r²SCAN, and may ionise in a larger cell. Its form leaves a lasting rearrangement of the film. Its form is of a sort that in HSE06 is almost never as stable as charge +1, except in Ga-rich films with no In.", "r²SCAN": 22.8, "LAK": 23.2, "HSE06": 23.5}, {"member": "cell 7, site 101, Zn 49 (3 O)", "note": "Its form is shallow in r²SCAN, and may ionise in a larger cell. Its form leaves a lasting rearrangement of the film. Its form is of a sort that in HSE06 is almost never as stable as charge +1, except in Ga-rich films with no In.", "r²SCAN": 15.3, "LAK": 16.0, "HSE06": 16.4}]}, {"quantity": "the size of ¹¹⁵In's C_Q at the most changed metal within 4 Å at charge +1, in MHz", "methods_and_checks": ["Plane-wave PAW DFT in VASP 6.6.1, with the potentials In_d, Ga_d_GW, Zn, O and H, at 450 eV, in a periodic amorphous cell of about 72 metal atoms, made self-consistent at the one k-point (¼, ¼, ¼). Each run begins with a rough one in PBEsol, which in a charged cell gives a BRMIX warning, as it starts from neutral atoms. Every run is a single point at a structure that r²SCAN relaxed in our DFT code, in a cell that a learned potential had quenched. A defect's structure is a minimum from a search about one site. It needn't be the lowest there, nor its charge the stable one. The cell has one defect for about 100 O, and a uniform background cancels any charge. Its O are matched to the perfect film's by the least movement, which also names any vacant site, and a distance from the defect is from the nearest of that site and its H. r²SCAN and LAK are meta-GGAs, and HSE06 is a screened hybrid. A quadrupole coupling, as NMR sees it, is C_Q = eQV_zz/h, where V_zz is the largest principal value in size of the electric field gradient at the nucleus, with the atoms at rest and no spin. η is that tensor's asymmetry, from 0 to 1, and near 1 the sign of C_Q means little. Q is 2.85783 for ²H, −25.58 for ¹⁷O, 772 for ¹¹⁵In, 107 for ⁷¹Ga and 122 for ⁶⁷Zn, in mb (Pyykkö, Mol. Phys. 116, 1328, 2018), the last good to 8%. The cores are frozen, so their polarisation is left out. The atoms described are any H, any hydroxyl's O, the nearest metal to any H on metal and, where electrons are trapped, the nearby metal or pair of metals whose spheres gain most s electrons in r²SCAN. Beside an H, those must also match the metals that hold the electrons in our DFT code. If that leaves no O or no metal, the most changed one is added, which is that within 4 Å whose 1s level the defect moves most, up or down. In, Ga and Zn count as bonded to O within 2.65, 2.35 and 2.5 Å, and to H within 2.45, 2.2 and 2.25, and H to O within 1.3. Against PySCF's r²SCAN with all electrons in 11 small molecules, the gradients at In, Ga and Zn were on average 10 to 12% too small with the usual potentials, and 2 to 4% with semicore ones, which free the next s and p shells. With either they were about 4% too small at O, and 3% too large at H. In four cells of amorphous InGaZnO₄, semicore potentials raised In's by 10%, Ga's by 9% and Zn's by 4%. No value here is corrected for that. In five defects' cells with the usual potentials, a cutoff of 600 eV or four k-points moved an element's in r²SCAN by under 1% on average. No larger cell was tried, and no second code has repeated a film. Against seven measured couplings of Zn, Ga and O in crystalline oxides and hydroxides, r²SCAN's median miss was 20%, which misses our bar of 15%, LAK's 20% and HSE06's 18%. r²SCAN's were 20 to 26% too small at three Ga, 43% at the one Zn, and up to 17% too large at three O. With semicore potentials, which we tried afterwards, its median miss was 18%. We found none at In or H, or in a film."], "members": [{"member": "cell 1, site 149, In 10 (5 O)", "r²SCAN": 279.0, "LAK": 276.0, "HSE06": 296.0}, {"r²SCAN": 245.0, "LAK": 244.0, "HSE06": 258.0}, {"member": "cell 2, site 145, In 23 (5 O)", "note": "Its form leaves a lasting rearrangement of the film. Its form lies over another that a wider search found at its site.", "r²SCAN": 268.0, "LAK": 265.0, "HSE06": 283.0}, {"member": "cell 3, site 73, In 22 (5 O)", "note": "Its form leaves a lasting rearrangement of the film.", "r²SCAN": 284.0, "LAK": 280.0, "HSE06": 300.0}, {"member": "cell 3, site 79, In 8 (6 O)", "r²SCAN": 180.0, "LAK": 179.0, "HSE06": 189.0}, {"member": "cell 4, site 115, In 0 (5 O)", "r²SCAN": 167.0, "LAK": 168.0, "HSE06": 179.0}, {"member": "cell 4, site 151, In 2 (4 O)", "r²SCAN": 142.0, "LAK": 143.0, "HSE06": 151.0}, {"member": "cell 4, site 81, In 14 (5 O)", "r²SCAN": 125.0, "LAK": 124.0, "HSE06": 134.0}, {"member": "cell 5, site 123, In 28 (5 O)", "r²SCAN": 169.0, "LAK": 166.0, "HSE06": 178.0}, {"member": "cell 5, site 148, In 19 (4 O)", "note": "Its form lies over another that a wider search found at its site.", "LAK": 338.0, "HSE06": 362.0}, {"member": "cell 6, site 120, In 12 (5 O)", "r²SCAN": 220.0, "LAK": 219.0, "HSE06": 231.0}, {"note": "Its form leaves a lasting rearrangement of the film.", "r²SCAN": 250.0, "LAK": 249.0, "HSE06": 264.0}, {"member": "cell 7, site 139, In 13 (6 O)", "note": "Its form lies over another that a wider search found at its site.", "r²SCAN": 241.0, "LAK": 239.0, "HSE06": 256.0}]}]}